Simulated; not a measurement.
{"series": "XPS shifts: added H atoms in amorphous In–Ga–Zn oxide (In:Ga:Zn = 1:1:4)", "what_changes": "the site", "about": "These values are gathered from the members' own records, and the series may have further members that aren't given here. A pair of members is compared in the methods that have both. The methods disagree on it if two put it in opposite orders, each by more than any stated margin, and it's otherwise too close to tell if one is within that margin. Signs are counted likewise. A percentage is null where the mean size is within the margin. Agreement between methods doesn't show that they're right.", "quantities": [{"quantity": "the change from the perfect film in the mean initial-state shift of the O within 4 Å of the defect at charge −1, in eV", "methods_and_checks": ["Plane-wave PAW DFT in VASP 6.6.1, with the potentials In_d, Ga_d_GW, Zn, O and H, at 450 eV, in a periodic amorphous cell of about 72 metal atoms, made self-consistent at the one k-point (¼, ¼, ¼). Each run begins with a rough one in PBEsol, which in a charged cell gives a BRMIX warning, as it starts from neutral atoms. Every run is a single point at a structure that r²SCAN relaxed in our DFT code, in a cell that a learned potential had quenched. A defect's structure is a minimum from a search about one site. It needn't be the lowest there, nor its charge the stable one. The cell has one defect for about 100 O, and a uniform background cancels any charge. Its O are matched to the perfect film's by the least movement, which also names any vacant site, and a distance from the defect is from the nearest of that site and its H. r²SCAN and LAK are meta-GGAs, and HSE06 is a screened hybrid. A shift is a core electron's binding energy, as XPS sees it, less its element's mean in the perfect cell. An initial-state shift has no hole, and is that of the depth of r²SCAN's 1s level, for the metals too. A shift with the hole comes from the cost in total energy of taking an electron from one atom's O 1s, In 3d, Ga 2p or Zn 2p shell and out of the cell, while the valence electrons relax, without spin, and the atoms and the other core electrons are held. That cost less the 1s level's depth is set against its mean over eight O, or two atoms of that metal, drawn at random from the perfect cell, and the difference is added to the initial-state shift. A defect's cell is aligned with the perfect one on the levels of the half of the atoms that lie furthest from the defect. The atoms described are any hydroxyl's O, the nearest metal to any H on metal and, where electrons are trapped, the nearby metal or pair of metals whose spheres gain most s electrons in r²SCAN. Beside an H, those must also match the metals that hold the electrons in our DFT code. If that leaves no O or no metal, the most changed one is added, which is that within 4 Å whose 1s level the defect moves most, up or down. In, Ga and Zn count as bonded to O within 2.65, 2.35 and 2.5 Å, and to H within 2.45, 2.2 and 2.25, and H to O within 1.3. An initial-state shift can have the wrong sign beside a defect: in our first 450 or so defects, r²SCAN's hole added 0.4 to 1.0 eV at a hydroxyl, and took 0.3 to 1.0 eV from a metal with trapped electrons, 0.2 ± 0.1 from a hydride's metal and 0.1 ± 0.2 from an O beside a vacancy. Beside a charged defect that was alone, with no free carriers, the shifts would be roughly 0.2 eV higher for each positive charge and lower for each negative one, which can be 100% of them, and that isn't added. The few drawn atoms leave the zero of the shifts with a hole unsure by about 0.04 eV, or 8% of a shift of 0.5 eV. In five defects' cells, a cutoff of 600 eV or four k-points moved r²SCAN's shifts by at most 0.01 eV, or 2% of their mean size. Between gases, such shifts were within about 5% of those of PySCF with all electrons, though each metal had only two or three gases. No larger cell was tried, and no second code has repeated a film. Against hydroxyls' measured O 1s shifts in eight crystalline hydroxides and oxyhydroxides, r²SCAN's were 14% (0.16 eV) off on average, mostly too small, which passes our bar of 25%. LAK's and HSE06's were 12% off. In amorphous InGaZnO₄, ZnGa₂O₄ and ZnAl₂O₄, seven separations of O 1s from a metal's line, less the same in that metal's own oxide, were 92% (0.23 eV) off in r²SCAN, which misses that bar, though the sources themselves scatter by 0.1 to 0.3 eV. The shifts of metal–metal bonds in GaSe and InSe had the right sign and were 33% too small, but are too few for a test. No shift at a vacancy or a hydride was checked."], "members": [{"member": "cell 1, site 103", "note": "Its form is of a sort that usually isn't the lowest at this charge.", "r²SCAN": -0.11}, {"member": "cell 1, site 131", "note": "Its form is of a sort that usually isn't the lowest at this charge.", "r²SCAN": -0.14}, {"member": "cell 1, site 80", "note": "Its form leaves a lasting rearrangement of the film. Its form is of a sort that usually isn't the lowest at this charge.", "r²SCAN": -0.03}, {"member": "cell 1, site 83", "note": "Its form is of a sort that usually isn't the lowest at this charge.", "r²SCAN": -0.2}, {"member": "cell 2, site 110", "note": "Its form leaves a lasting rearrangement of the film. Its form is of a sort that usually isn't the lowest at this charge.", "r²SCAN": -0.03}, {"member": "cell 2, site 119", "note": "Its form leaves a lasting rearrangement of the film. Its form is of a sort that usually isn't the lowest at this charge.", "r²SCAN": -0.11}, {"member": "cell 2, site 146", "note": "Its form leaves a lasting rearrangement of the film. Its form is of a sort that usually isn't the lowest at this charge.", "r²SCAN": 0.1}, {"member": "cell 2, site 98", "note": "Its form is of a sort that usually isn't the lowest at this charge.", "r²SCAN": 0.0}, {"member": "cell 3, site 113", "note": "Its form is of a sort that usually isn't the lowest at this charge.", "r²SCAN": -0.05}, {"member": "cell 3, site 128", "note": "Its form is of a sort that usually isn't the lowest at this charge.", "r²SCAN": -0.1}, {"member": "cell 3, site 145", "note": "Its form is of a sort that usually isn't the lowest at this charge.", "r²SCAN": -0.05}, {"member": "cell 3, site 83", "note": "Its form is of a sort that usually isn't the lowest at this charge.", "r²SCAN": -0.16}, {"member": "cell 4, site 118", "note": "Its form is of a sort that usually isn't the lowest at this charge.", "r²SCAN": -0.16}, {"member": "cell 4, site 125", "note": "Its form is of a sort that usually isn't the lowest at this charge.", "r²SCAN": -0.16}, {"member": "cell 4, site 130", "note": "Its form leaves a lasting rearrangement of the film. Its form is of a sort that usually isn't the lowest at this charge.", "r²SCAN": -0.05}, {"member": "cell 4, site 133", "note": "Its form is of a sort that usually isn't the lowest at this charge.", "r²SCAN": 0.0}, {"member": "cell 5, site 107", "note": "Its form is of a sort that usually isn't the lowest at this charge.", "r²SCAN": -0.25}, {"member": "cell 5, site 79", "note": "Its form is of a sort that usually isn't the lowest at this charge.", "r²SCAN": -0.07}, {"member": "cell 5, site 97", "note": "Its form is of a sort that usually isn't the lowest at this charge.", "r²SCAN": 0.03}, {"member": "cell 5, site 98", "note": "Its form is of a sort that usually isn't the lowest at this charge.", "r²SCAN": -0.15}, {"member": "cell 6, site 102", "note": "Its form is of a sort that usually isn't the lowest at this charge.", "r²SCAN": -0.07}, {"member": "cell 6, site 108", "note": "Its form leaves a lasting rearrangement of the film. Its form is of a sort that usually isn't the lowest at this charge.", "r²SCAN": -0.18}, {"member": "cell 6, site 118", "note": "Its form is of a sort that usually isn't the lowest at this charge.", "r²SCAN": 0.07}, {"member": "cell 6, site 94", "note": "Its form leaves a lasting rearrangement of the film. Its form is of a sort that usually isn't the lowest at this charge.", "r²SCAN": -0.17}]}, {"quantity": "the change from the perfect film in the number of the cell's O with an initial-state shift of over +0.8 eV at charge −1", "methods_and_checks": ["Plane-wave PAW DFT in VASP 6.6.1, with the potentials In_d, Ga_d_GW, Zn, O and H, at 450 eV, in a periodic amorphous cell of about 72 metal atoms, made self-consistent at the one k-point (¼, ¼, ¼). Each run begins with a rough one in PBEsol, which in a charged cell gives a BRMIX warning, as it starts from neutral atoms. Every run is a single point at a structure that r²SCAN relaxed in our DFT code, in a cell that a learned potential had quenched. A defect's structure is a minimum from a search about one site. It needn't be the lowest there, nor its charge the stable one. The cell has one defect for about 100 O, and a uniform background cancels any charge. Its O are matched to the perfect film's by the least movement, which also names any vacant site, and a distance from the defect is from the nearest of that site and its H. r²SCAN and LAK are meta-GGAs, and HSE06 is a screened hybrid. A shift is a core electron's binding energy, as XPS sees it, less its element's mean in the perfect cell. An initial-state shift has no hole, and is that of the depth of r²SCAN's 1s level, for the metals too. A shift with the hole comes from the cost in total energy of taking an electron from one atom's O 1s, In 3d, Ga 2p or Zn 2p shell and out of the cell, while the valence electrons relax, without spin, and the atoms and the other core electrons are held. That cost less the 1s level's depth is set against its mean over eight O, or two atoms of that metal, drawn at random from the perfect cell, and the difference is added to the initial-state shift. A defect's cell is aligned with the perfect one on the levels of the half of the atoms that lie furthest from the defect. The atoms described are any hydroxyl's O, the nearest metal to any H on metal and, where electrons are trapped, the nearby metal or pair of metals whose spheres gain most s electrons in r²SCAN. Beside an H, those must also match the metals that hold the electrons in our DFT code. If that leaves no O or no metal, the most changed one is added, which is that within 4 Å whose 1s level the defect moves most, up or down. In, Ga and Zn count as bonded to O within 2.65, 2.35 and 2.5 Å, and to H within 2.45, 2.2 and 2.25, and H to O within 1.3. An initial-state shift can have the wrong sign beside a defect: in our first 450 or so defects, r²SCAN's hole added 0.4 to 1.0 eV at a hydroxyl, and took 0.3 to 1.0 eV from a metal with trapped electrons, 0.2 ± 0.1 from a hydride's metal and 0.1 ± 0.2 from an O beside a vacancy. Beside a charged defect that was alone, with no free carriers, the shifts would be roughly 0.2 eV higher for each positive charge and lower for each negative one, which can be 100% of them, and that isn't added. The few drawn atoms leave the zero of the shifts with a hole unsure by about 0.04 eV, or 8% of a shift of 0.5 eV. In five defects' cells, a cutoff of 600 eV or four k-points moved r²SCAN's shifts by at most 0.01 eV, or 2% of their mean size. Between gases, such shifts were within about 5% of those of PySCF with all electrons, though each metal had only two or three gases. No larger cell was tried, and no second code has repeated a film. Against hydroxyls' measured O 1s shifts in eight crystalline hydroxides and oxyhydroxides, r²SCAN's were 14% (0.16 eV) off on average, mostly too small, which passes our bar of 25%. LAK's and HSE06's were 12% off. In amorphous InGaZnO₄, ZnGa₂O₄ and ZnAl₂O₄, seven separations of O 1s from a metal's line, less the same in that metal's own oxide, were 92% (0.23 eV) off in r²SCAN, which misses that bar, though the sources themselves scatter by 0.1 to 0.3 eV. The shifts of metal–metal bonds in GaSe and InSe had the right sign and were 33% too small, but are too few for a test. No shift at a vacancy or a hydride was checked."], "members": [{"member": "cell 1, site 103", "note": "Its form is of a sort that usually isn't the lowest at this charge.", "r²SCAN": 0.0}, {"member": "cell 1, site 131", "note": "Its form is of a sort that usually isn't the lowest at this charge.", "r²SCAN": -1.0}, {"member": "cell 1, site 80", "note": "Its form leaves a lasting rearrangement of the film. Its form is of a sort that usually isn't the lowest at this charge.", "r²SCAN": -1.0}, {"member": "cell 1, site 83", "note": "Its form is of a sort that usually isn't the lowest at this charge.", "r²SCAN": -1.0}, {"member": "cell 2, site 110", "note": "Its form leaves a lasting rearrangement of the film. Its form is of a sort that usually isn't the lowest at this charge.", "r²SCAN": 0.0}, {"member": "cell 2, site 119", "note": "Its form leaves a lasting rearrangement of the film. Its form is of a sort that usually isn't the lowest at this charge.", "r²SCAN": 0.0}, {"member": "cell 2, site 146", "note": "Its form leaves a lasting rearrangement of the film. Its form is of a sort that usually isn't the lowest at this charge.", "r²SCAN": 0.0}, {"member": "cell 2, site 98", "note": "Its form is of a sort that usually isn't the lowest at this charge.", "r²SCAN": 0.0}, {"member": "cell 3, site 113", "note": "Its form is of a sort that usually isn't the lowest at this charge.", "r²SCAN": 1.0}, {"member": "cell 3, site 128", "note": "Its form is of a sort that usually isn't the lowest at this charge.", "r²SCAN": 0.0}, {"member": "cell 3, site 145", "note": "Its form is of a sort that usually isn't the lowest at this charge.", "r²SCAN": 0.0}, {"member": "cell 3, site 83", "note": "Its form is of a sort that usually isn't the lowest at this charge.", "r²SCAN": 1.0}, {"member": "cell 4, site 118", "note": "Its form is of a sort that usually isn't the lowest at this charge.", "r²SCAN": 0.0}, {"member": "cell 4, site 125", "note": "Its form is of a sort that usually isn't the lowest at this charge.", "r²SCAN": -2.0}, {"member": "cell 4, site 130", "note": "Its form leaves a lasting rearrangement of the film. Its form is of a sort that usually isn't the lowest at this charge.", "r²SCAN": -2.0}, {"member": "cell 4, site 133", "note": "Its form is of a sort that usually isn't the lowest at this charge.", "r²SCAN": 0.0}, {"member": "cell 5, site 107", "note": "Its form is of a sort that usually isn't the lowest at this charge.", "r²SCAN": 0.0}, {"member": "cell 5, site 79", "note": "Its form is of a sort that usually isn't the lowest at this charge.", "r²SCAN": 1.0}, {"member": "cell 5, site 97", "note": "Its form is of a sort that usually isn't the lowest at this charge.", "r²SCAN": 0.0}, {"member": "cell 5, site 98", "note": "Its form is of a sort that usually isn't the lowest at this charge.", "r²SCAN": 0.0}, {"member": "cell 6, site 102", "note": "Its form is of a sort that usually isn't the lowest at this charge.", "r²SCAN": 1.0}, {"member": "cell 6, site 108", "note": "Its form leaves a lasting rearrangement of the film. Its form is of a sort that usually isn't the lowest at this charge.", "r²SCAN": 0.0}, {"member": "cell 6, site 118", "note": "Its form is of a sort that usually isn't the lowest at this charge.", "r²SCAN": 0.0}, {"member": "cell 6, site 94", "note": "Its form leaves a lasting rearrangement of the film. Its form is of a sort that usually isn't the lowest at this charge.", "r²SCAN": 0.0}]}, {"quantity": "the change from the perfect film in the mean initial-state shift of the O other than a hydroxyl's within 4 Å of the defect at charge −1 (with two electrons trapped on metals), in eV", "methods_and_checks": ["Plane-wave PAW DFT in VASP 6.6.1, with the potentials In_d, Ga_d_GW, Zn, O and H, at 450 eV, in a periodic amorphous cell of about 72 metal atoms, made self-consistent at the one k-point (¼, ¼, ¼). Each run begins with a rough one in PBEsol, which in a charged cell gives a BRMIX warning, as it starts from neutral atoms. Every run is a single point at a structure that r²SCAN relaxed in our DFT code, in a cell that a learned potential had quenched. A defect's structure is a minimum from a search about one site. It needn't be the lowest there, nor its charge the stable one. The cell has one defect for about 100 O, and a uniform background cancels any charge. Its O are matched to the perfect film's by the least movement, which also names any vacant site, and a distance from the defect is from the nearest of that site and its H. r²SCAN and LAK are meta-GGAs, and HSE06 is a screened hybrid. A shift is a core electron's binding energy, as XPS sees it, less its element's mean in the perfect cell. An initial-state shift has no hole, and is that of the depth of r²SCAN's 1s level, for the metals too. A shift with the hole comes from the cost in total energy of taking an electron from one atom's O 1s, In 3d, Ga 2p or Zn 2p shell and out of the cell, while the valence electrons relax, without spin, and the atoms and the other core electrons are held. That cost less the 1s level's depth is set against its mean over eight O, or two atoms of that metal, drawn at random from the perfect cell, and the difference is added to the initial-state shift. A defect's cell is aligned with the perfect one on the levels of the half of the atoms that lie furthest from the defect. The atoms described are any hydroxyl's O, the nearest metal to any H on metal and, where electrons are trapped, the nearby metal or pair of metals whose spheres gain most s electrons in r²SCAN. Beside an H, those must also match the metals that hold the electrons in our DFT code. If that leaves no O or no metal, the most changed one is added, which is that within 4 Å whose 1s level the defect moves most, up or down. In, Ga and Zn count as bonded to O within 2.65, 2.35 and 2.5 Å, and to H within 2.45, 2.2 and 2.25, and H to O within 1.3. An initial-state shift can have the wrong sign beside a defect: in our first 450 or so defects, r²SCAN's hole added 0.4 to 1.0 eV at a hydroxyl, and took 0.3 to 1.0 eV from a metal with trapped electrons, 0.2 ± 0.1 from a hydride's metal and 0.1 ± 0.2 from an O beside a vacancy. Beside a charged defect that was alone, with no free carriers, the shifts would be roughly 0.2 eV higher for each positive charge and lower for each negative one, which can be 100% of them, and that isn't added. The few drawn atoms leave the zero of the shifts with a hole unsure by about 0.04 eV, or 8% of a shift of 0.5 eV. In five defects' cells, a cutoff of 600 eV or four k-points moved r²SCAN's shifts by at most 0.01 eV, or 2% of their mean size. Between gases, such shifts were within about 5% of those of PySCF with all electrons, though each metal had only two or three gases. No larger cell was tried, and no second code has repeated a film. Against hydroxyls' measured O 1s shifts in eight crystalline hydroxides and oxyhydroxides, r²SCAN's were 14% (0.16 eV) off on average, mostly too small, which passes our bar of 25%. LAK's and HSE06's were 12% off. In amorphous InGaZnO₄, ZnGa₂O₄ and ZnAl₂O₄, seven separations of O 1s from a metal's line, less the same in that metal's own oxide, were 92% (0.23 eV) off in r²SCAN, which misses that bar, though the sources themselves scatter by 0.1 to 0.3 eV. The shifts of metal–metal bonds in GaSe and InSe had the right sign and were 33% too small, but are too few for a test. No shift at a vacancy or a hydride was checked."], "members": [{"member": "cell 1, site 103", "note": "Its form is shallow in r²SCAN, and may ionise in a larger cell. Its form is of a sort that in HSE06 is almost never as stable as charge +1, except in Ga-rich films with no In.", "r²SCAN": -0.06}, {"member": "cell 1, site 131", "note": "Its form is shallow in r²SCAN, and may ionise in a larger cell. Its form is of a sort that in HSE06 is almost never as stable as charge +1, except in Ga-rich films with no In.", "r²SCAN": -0.13}, {"member": "cell 1, site 80", "note": "Its form is shallow in r²SCAN, and may ionise in a larger cell. Its form is of a sort that in HSE06 is almost never as stable as charge +1, except in Ga-rich films with no In.", "r²SCAN": -0.05}, {"member": "cell 1, site 83", "note": "Its form is shallow in r²SCAN, and may ionise in a larger cell. Its form leaves a lasting rearrangement of the film. Its form is of a sort that in HSE06 is almost never as stable as charge +1, except in Ga-rich films with no In.", "r²SCAN": -0.11}, {"member": "cell 2, site 110", "note": "Its form leaves a lasting rearrangement of the film. Its form lies over another that a wider search found at its site. Its form is of a sort that in HSE06 is almost never as stable as charge +1, except in Ga-rich films with no In.", "r²SCAN": -0.21}, {"member": "cell 2, site 110, from a search of the whole cell", "note": "Its form is shallow in r²SCAN, and may ionise in a larger cell. Its form leaves a lasting rearrangement of the film. Its form is of a sort that in HSE06 is almost never as stable as charge +1, except in Ga-rich films with no In.", "r²SCAN": -0.11}, {"member": "cell 2, site 119", "note": "Its form is shallow in r²SCAN, and may ionise in a larger cell. Its form is of a sort that in HSE06 is almost never as stable as charge +1, except in Ga-rich films with no In.", "r²SCAN": -0.17}, {"member": "cell 2, site 146", "note": "Its form is shallow in r²SCAN, and may ionise in a larger cell. Its form leaves a lasting rearrangement of the film. Its form is of a sort that in HSE06 is almost never as stable as charge +1, except in Ga-rich films with no In.", "r²SCAN": 0.01}, {"member": "cell 2, site 98", "note": "Its form is shallow in r²SCAN, and may ionise in a larger cell. Its form leaves a lasting rearrangement of the film. Its form is of a sort that in HSE06 is almost never as stable as charge +1, except in Ga-rich films with no In.", "r²SCAN": 0.12}, {"member": "cell 3, site 113", "note": "Its form is shallow in r²SCAN, and may ionise in a larger cell. Its form is of a sort that in HSE06 is almost never as stable as charge +1, except in Ga-rich films with no In.", "r²SCAN": -0.05}, {"member": "cell 3, site 128", "note": "Its form is shallow in r²SCAN, and may ionise in a larger cell. Its form is of a sort that in HSE06 is almost never as stable as charge +1, except in Ga-rich films with no In.", "r²SCAN": -0.03}, {"member": "cell 3, site 145", "note": "Its form lies over another that a wider search found at its site. Its form is of a sort that in HSE06 is almost never as stable as charge +1, except in Ga-rich films with no In.", "r²SCAN": -0.06}, {"member": "cell 3, site 145, from a search of the whole cell", "note": "Its form is shallow in r²SCAN, and may ionise in a larger cell. Its form is of a sort that in HSE06 is almost never as stable as charge +1, except in Ga-rich films with no In.", "r²SCAN": 0.02}, {"member": "cell 3, site 83", "note": "Its form is shallow in r²SCAN, and may ionise in a larger cell. Its form is of a sort that in HSE06 is almost never as stable as charge +1, except in Ga-rich films with no In. Its form relaxes to another structure in HSE06.", "r²SCAN": -0.1}, {"member": "cell 4, site 118", "note": "Its form is of a sort that in HSE06 is almost never as stable as charge +1, except in Ga-rich films with no In.", "r²SCAN": -0.03}, {"member": "cell 4, site 125", "note": "Its form is shallow in r²SCAN, and may ionise in a larger cell. Its form is of a sort that in HSE06 is almost never as stable as charge +1, except in Ga-rich films with no In.", "r²SCAN": -0.2}, {"member": "cell 4, site 130", "note": "Its form leaves a lasting rearrangement of the film. Its form lies over another that a wider search found at its site. Its form is of a sort that in HSE06 is almost never as stable as charge +1, except in Ga-rich films with no In.", "r²SCAN": 0.09}, {"member": "cell 4, site 130, from a search of the whole cell", "note": "Its form leaves a lasting rearrangement of the film. Its form is of a sort that in HSE06 is almost never as stable as charge +1, except in Ga-rich films with no In.", "r²SCAN": -0.36}, {"member": "cell 4, site 133", "note": "Its form leaves a lasting rearrangement of the film. Its form is of a sort that in HSE06 is almost never as stable as charge +1, except in Ga-rich films with no In.", "r²SCAN": -0.03}, {"member": "cell 5, site 107", "note": "Its form leaves a lasting rearrangement of the film. Its form is of a sort that in HSE06 is almost never as stable as charge +1, except in Ga-rich films with no In.", "r²SCAN": -0.09}, {"member": "cell 5, site 79", "note": "Its form lies over another that a wider search found at its site. Its form is of a sort that in HSE06 is almost never as stable as charge +1, except in Ga-rich films with no In.", "r²SCAN": 0.01}, {"member": "cell 5, site 97", "note": "Its form leaves a lasting rearrangement of the film. Its form is of a sort that in HSE06 is almost never as stable as charge +1, except in Ga-rich films with no In.", "r²SCAN": 0.11}, {"member": "cell 6, site 102", "note": "Its form leaves a lasting rearrangement of the film. Its form is of a sort that in HSE06 is almost never as stable as charge +1, except in Ga-rich films with no In.", "r²SCAN": -0.15}, {"member": "cell 6, site 108", "note": "Its form is shallow in r²SCAN, and may ionise in a larger cell. Its form is of a sort that in HSE06 is almost never as stable as charge +1, except in Ga-rich films with no In.", "r²SCAN": -0.1}, {"member": "cell 6, site 118", "note": "Its form is shallow in r²SCAN, and may ionise in a larger cell. Its form leaves a lasting rearrangement of the film. Its form is of a sort that in HSE06 is almost never as stable as charge +1, except in Ga-rich films with no In. Its form relaxes to another structure in HSE06.", "r²SCAN": -0.07}, {"member": "cell 6, site 94", "note": "Its form is shallow in r²SCAN, and may ionise in a larger cell. Its form leaves a lasting rearrangement of the film. Its form is of a sort that in HSE06 is almost never as stable as charge +1, except in Ga-rich films with no In.", "r²SCAN": 0.05}]}, {"quantity": "the change from the perfect film in the number of the cell's O other than a hydroxyl's with an initial-state shift of over +0.8 eV at charge −1 (with two electrons trapped on metals)", "methods_and_checks": ["Plane-wave PAW DFT in VASP 6.6.1, with the potentials In_d, Ga_d_GW, Zn, O and H, at 450 eV, in a periodic amorphous cell of about 72 metal atoms, made self-consistent at the one k-point (¼, ¼, ¼). Each run begins with a rough one in PBEsol, which in a charged cell gives a BRMIX warning, as it starts from neutral atoms. Every run is a single point at a structure that r²SCAN relaxed in our DFT code, in a cell that a learned potential had quenched. A defect's structure is a minimum from a search about one site. It needn't be the lowest there, nor its charge the stable one. The cell has one defect for about 100 O, and a uniform background cancels any charge. Its O are matched to the perfect film's by the least movement, which also names any vacant site, and a distance from the defect is from the nearest of that site and its H. r²SCAN and LAK are meta-GGAs, and HSE06 is a screened hybrid. A shift is a core electron's binding energy, as XPS sees it, less its element's mean in the perfect cell. An initial-state shift has no hole, and is that of the depth of r²SCAN's 1s level, for the metals too. A shift with the hole comes from the cost in total energy of taking an electron from one atom's O 1s, In 3d, Ga 2p or Zn 2p shell and out of the cell, while the valence electrons relax, without spin, and the atoms and the other core electrons are held. That cost less the 1s level's depth is set against its mean over eight O, or two atoms of that metal, drawn at random from the perfect cell, and the difference is added to the initial-state shift. A defect's cell is aligned with the perfect one on the levels of the half of the atoms that lie furthest from the defect. The atoms described are any hydroxyl's O, the nearest metal to any H on metal and, where electrons are trapped, the nearby metal or pair of metals whose spheres gain most s electrons in r²SCAN. Beside an H, those must also match the metals that hold the electrons in our DFT code. If that leaves no O or no metal, the most changed one is added, which is that within 4 Å whose 1s level the defect moves most, up or down. In, Ga and Zn count as bonded to O within 2.65, 2.35 and 2.5 Å, and to H within 2.45, 2.2 and 2.25, and H to O within 1.3. An initial-state shift can have the wrong sign beside a defect: in our first 450 or so defects, r²SCAN's hole added 0.4 to 1.0 eV at a hydroxyl, and took 0.3 to 1.0 eV from a metal with trapped electrons, 0.2 ± 0.1 from a hydride's metal and 0.1 ± 0.2 from an O beside a vacancy. Beside a charged defect that was alone, with no free carriers, the shifts would be roughly 0.2 eV higher for each positive charge and lower for each negative one, which can be 100% of them, and that isn't added. The few drawn atoms leave the zero of the shifts with a hole unsure by about 0.04 eV, or 8% of a shift of 0.5 eV. In five defects' cells, a cutoff of 600 eV or four k-points moved r²SCAN's shifts by at most 0.01 eV, or 2% of their mean size. Between gases, such shifts were within about 5% of those of PySCF with all electrons, though each metal had only two or three gases. No larger cell was tried, and no second code has repeated a film. Against hydroxyls' measured O 1s shifts in eight crystalline hydroxides and oxyhydroxides, r²SCAN's were 14% (0.16 eV) off on average, mostly too small, which passes our bar of 25%. LAK's and HSE06's were 12% off. In amorphous InGaZnO₄, ZnGa₂O₄ and ZnAl₂O₄, seven separations of O 1s from a metal's line, less the same in that metal's own oxide, were 92% (0.23 eV) off in r²SCAN, which misses that bar, though the sources themselves scatter by 0.1 to 0.3 eV. The shifts of metal–metal bonds in GaSe and InSe had the right sign and were 33% too small, but are too few for a test. No shift at a vacancy or a hydride was checked."], "members": [{"member": "cell 1, site 103", "note": "Its form is shallow in r²SCAN, and may ionise in a larger cell. Its form is of a sort that in HSE06 is almost never as stable as charge +1, except in Ga-rich films with no In.", "r²SCAN": -1.0}, {"member": "cell 1, site 131", "note": "Its form is shallow in r²SCAN, and may ionise in a larger cell. Its form is of a sort that in HSE06 is almost never as stable as charge +1, except in Ga-rich films with no In.", "r²SCAN": -1.0}, {"member": "cell 1, site 80", "note": "Its form is shallow in r²SCAN, and may ionise in a larger cell. Its form is of a sort that in HSE06 is almost never as stable as charge +1, except in Ga-rich films with no In.", "r²SCAN": -1.0}, {"member": "cell 1, site 83", "note": "Its form is shallow in r²SCAN, and may ionise in a larger cell. Its form leaves a lasting rearrangement of the film. Its form is of a sort that in HSE06 is almost never as stable as charge +1, except in Ga-rich films with no In.", "r²SCAN": -1.0}, {"member": "cell 2, site 110", "note": "Its form leaves a lasting rearrangement of the film. Its form lies over another that a wider search found at its site. Its form is of a sort that in HSE06 is almost never as stable as charge +1, except in Ga-rich films with no In.", "r²SCAN": 0.0}, {"member": "cell 2, site 110, from a search of the whole cell", "note": "Its form is shallow in r²SCAN, and may ionise in a larger cell. Its form leaves a lasting rearrangement of the film. Its form is of a sort that in HSE06 is almost never as stable as charge +1, except in Ga-rich films with no In.", "r²SCAN": 0.0}, {"member": "cell 2, site 119", "note": "Its form is shallow in r²SCAN, and may ionise in a larger cell. Its form is of a sort that in HSE06 is almost never as stable as charge +1, except in Ga-rich films with no In.", "r²SCAN": 1.0}, {"member": "cell 2, site 146", "note": "Its form is shallow in r²SCAN, and may ionise in a larger cell. Its form leaves a lasting rearrangement of the film. Its form is of a sort that in HSE06 is almost never as stable as charge +1, except in Ga-rich films with no In.", "r²SCAN": 0.0}, {"member": "cell 2, site 98", "note": "Its form is shallow in r²SCAN, and may ionise in a larger cell. Its form leaves a lasting rearrangement of the film. Its form is of a sort that in HSE06 is almost never as stable as charge +1, except in Ga-rich films with no In.", "r²SCAN": 0.0}, {"member": "cell 3, site 113", "note": "Its form is shallow in r²SCAN, and may ionise in a larger cell. Its form is of a sort that in HSE06 is almost never as stable as charge +1, except in Ga-rich films with no In.", "r²SCAN": 0.0}, {"member": "cell 3, site 128", "note": "Its form is shallow in r²SCAN, and may ionise in a larger cell. Its form is of a sort that in HSE06 is almost never as stable as charge +1, except in Ga-rich films with no In.", "r²SCAN": 0.0}, {"member": "cell 3, site 145", "note": "Its form lies over another that a wider search found at its site. Its form is of a sort that in HSE06 is almost never as stable as charge +1, except in Ga-rich films with no In.", "r²SCAN": 0.0}, {"member": "cell 3, site 145, from a search of the whole cell", "note": "Its form is shallow in r²SCAN, and may ionise in a larger cell. Its form is of a sort that in HSE06 is almost never as stable as charge +1, except in Ga-rich films with no In.", "r²SCAN": 0.0}, {"member": "cell 3, site 83", "note": "Its form is shallow in r²SCAN, and may ionise in a larger cell. Its form is of a sort that in HSE06 is almost never as stable as charge +1, except in Ga-rich films with no In. Its form relaxes to another structure in HSE06.", "r²SCAN": 0.0}, {"member": "cell 4, site 118", "note": "Its form is of a sort that in HSE06 is almost never as stable as charge +1, except in Ga-rich films with no In.", "r²SCAN": -1.0}, {"member": "cell 4, site 125", "note": "Its form is shallow in r²SCAN, and may ionise in a larger cell. Its form is of a sort that in HSE06 is almost never as stable as charge +1, except in Ga-rich films with no In.", "r²SCAN": -2.0}, {"member": "cell 4, site 130", "note": "Its form leaves a lasting rearrangement of the film. Its form lies over another that a wider search found at its site. Its form is of a sort that in HSE06 is almost never as stable as charge +1, except in Ga-rich films with no In.", "r²SCAN": 0.0}, {"member": "cell 4, site 130, from a search of the whole cell", "note": "Its form leaves a lasting rearrangement of the film. Its form is of a sort that in HSE06 is almost never as stable as charge +1, except in Ga-rich films with no In.", "r²SCAN": -1.0}, {"member": "cell 4, site 133", "note": "Its form leaves a lasting rearrangement of the film. Its form is of a sort that in HSE06 is almost never as stable as charge +1, except in Ga-rich films with no In.", "r²SCAN": -1.0}, {"member": "cell 5, site 107", "note": "Its form leaves a lasting rearrangement of the film. Its form is of a sort that in HSE06 is almost never as stable as charge +1, except in Ga-rich films with no In.", "r²SCAN": 0.0}, {"member": "cell 5, site 79", "note": "Its form lies over another that a wider search found at its site. Its form is of a sort that in HSE06 is almost never as stable as charge +1, except in Ga-rich films with no In.", "r²SCAN": 0.0}, {"member": "cell 5, site 97", "note": "Its form leaves a lasting rearrangement of the film. Its form is of a sort that in HSE06 is almost never as stable as charge +1, except in Ga-rich films with no In.", "r²SCAN": 0.0}, {"member": "cell 6, site 102", "note": "Its form leaves a lasting rearrangement of the film. Its form is of a sort that in HSE06 is almost never as stable as charge +1, except in Ga-rich films with no In.", "r²SCAN": 0.0}, {"member": "cell 6, site 108", "note": "Its form is shallow in r²SCAN, and may ionise in a larger cell. Its form is of a sort that in HSE06 is almost never as stable as charge +1, except in Ga-rich films with no In.", "r²SCAN": 0.0}, {"member": "cell 6, site 118", "note": "Its form is shallow in r²SCAN, and may ionise in a larger cell. Its form leaves a lasting rearrangement of the film. Its form is of a sort that in HSE06 is almost never as stable as charge +1, except in Ga-rich films with no In. Its form relaxes to another structure in HSE06.", "r²SCAN": 0.0}, {"member": "cell 6, site 94", "note": "Its form is shallow in r²SCAN, and may ionise in a larger cell. Its form leaves a lasting rearrangement of the film. Its form is of a sort that in HSE06 is almost never as stable as charge +1, except in Ga-rich films with no In.", "r²SCAN": 0.0}]}, {"quantity": "the change from the perfect film in the mean initial-state shift of the O other than a hydroxyl's within 4 Å of the defect at charge +1, in eV", "methods_and_checks": ["Plane-wave PAW DFT in VASP 6.6.1, with the potentials In_d, Ga_d_GW, Zn, O and H, at 450 eV, in a periodic amorphous cell of about 72 metal atoms, made self-consistent at the one k-point (¼, ¼, ¼). Each run begins with a rough one in PBEsol, which in a charged cell gives a BRMIX warning, as it starts from neutral atoms. Every run is a single point at a structure that r²SCAN relaxed in our DFT code, in a cell that a learned potential had quenched. A defect's structure is a minimum from a search about one site. It needn't be the lowest there, nor its charge the stable one. The cell has one defect for about 100 O, and a uniform background cancels any charge. Its O are matched to the perfect film's by the least movement, which also names any vacant site, and a distance from the defect is from the nearest of that site and its H. r²SCAN and LAK are meta-GGAs, and HSE06 is a screened hybrid. A shift is a core electron's binding energy, as XPS sees it, less its element's mean in the perfect cell. An initial-state shift has no hole, and is that of the depth of r²SCAN's 1s level, for the metals too. A shift with the hole comes from the cost in total energy of taking an electron from one atom's O 1s, In 3d, Ga 2p or Zn 2p shell and out of the cell, while the valence electrons relax, without spin, and the atoms and the other core electrons are held. That cost less the 1s level's depth is set against its mean over eight O, or two atoms of that metal, drawn at random from the perfect cell, and the difference is added to the initial-state shift. A defect's cell is aligned with the perfect one on the levels of the half of the atoms that lie furthest from the defect. The atoms described are any hydroxyl's O, the nearest metal to any H on metal and, where electrons are trapped, the nearby metal or pair of metals whose spheres gain most s electrons in r²SCAN. Beside an H, those must also match the metals that hold the electrons in our DFT code. If that leaves no O or no metal, the most changed one is added, which is that within 4 Å whose 1s level the defect moves most, up or down. In, Ga and Zn count as bonded to O within 2.65, 2.35 and 2.5 Å, and to H within 2.45, 2.2 and 2.25, and H to O within 1.3. An initial-state shift can have the wrong sign beside a defect: in our first 450 or so defects, r²SCAN's hole added 0.4 to 1.0 eV at a hydroxyl, and took 0.3 to 1.0 eV from a metal with trapped electrons, 0.2 ± 0.1 from a hydride's metal and 0.1 ± 0.2 from an O beside a vacancy. Beside a charged defect that was alone, with no free carriers, the shifts would be roughly 0.2 eV higher for each positive charge and lower for each negative one, which can be 100% of them, and that isn't added. The few drawn atoms leave the zero of the shifts with a hole unsure by about 0.04 eV, or 8% of a shift of 0.5 eV. In five defects' cells, a cutoff of 600 eV or four k-points moved r²SCAN's shifts by at most 0.01 eV, or 2% of their mean size. Between gases, such shifts were within about 5% of those of PySCF with all electrons, though each metal had only two or three gases. No larger cell was tried, and no second code has repeated a film. Against hydroxyls' measured O 1s shifts in eight crystalline hydroxides and oxyhydroxides, r²SCAN's were 14% (0.16 eV) off on average, mostly too small, which passes our bar of 25%. LAK's and HSE06's were 12% off. In amorphous InGaZnO₄, ZnGa₂O₄ and ZnAl₂O₄, seven separations of O 1s from a metal's line, less the same in that metal's own oxide, were 92% (0.23 eV) off in r²SCAN, which misses that bar, though the sources themselves scatter by 0.1 to 0.3 eV. The shifts of metal–metal bonds in GaSe and InSe had the right sign and were 33% too small, but are too few for a test. No shift at a vacancy or a hydride was checked."], "members": [{"member": "cell 1, site 103", "note": "Its form leaves a lasting rearrangement of the film.", "r²SCAN": 0.07}, {"member": "cell 1, site 131", "r²SCAN": -0.01}, {"member": "cell 1, site 80", "r²SCAN": 0.07}, {"member": "cell 1, site 83", "note": "Its form leaves a lasting rearrangement of the film.", "r²SCAN": 0.05}, {"member": "cell 2, site 110", "note": "Its form leaves a lasting rearrangement of the film.", "r²SCAN": -0.04}, {"member": "cell 2, site 119", "note": "Its form leaves a lasting rearrangement of the film.", "r²SCAN": 0.06}, {"member": "cell 2, site 146", "r²SCAN": -0.04}, {"member": "cell 2, site 98", "note": "Its form leaves a lasting rearrangement of the film.", "r²SCAN": 0.04}, {"member": "cell 3, site 113", "note": "Its form leaves a lasting rearrangement of the film.", "r²SCAN": 0.1}, {"member": "cell 3, site 128", "note": "Its form leaves a lasting rearrangement of the film.", "r²SCAN": 0.16}, {"member": "cell 3, site 145", "r²SCAN": 0.15}, {"member": "cell 4, site 118", "r²SCAN": 0.09}, {"member": "cell 4, site 125", "r²SCAN": 0.16}, {"member": "cell 4, site 130", "r²SCAN": 0.14}, {"member": "cell 4, site 133", "r²SCAN": 0.01}, {"member": "cell 5, site 107", "r²SCAN": 0.14}, {"member": "cell 5, site 79", "r²SCAN": 0.1}, {"member": "cell 5, site 97", "r²SCAN": 0.14}, {"member": "cell 6, site 102", "note": "Its form leaves a lasting rearrangement of the film.", "r²SCAN": 0.11}, {"member": "cell 6, site 108", "note": "Its form leaves a lasting rearrangement of the film.", "r²SCAN": 0.01}, {"member": "cell 6, site 118", "note": "Its form leaves a lasting rearrangement of the film. Its form lies over another that a wider search found at its site.", "r²SCAN": 0.04}, {"member": "cell 6, site 118, from a later search", "note": "Its form leaves a lasting rearrangement of the film.", "r²SCAN": 0.06}, {"member": "cell 6, site 94", "note": "Its form leaves a lasting rearrangement of the film.", "r²SCAN": 0.05}]}, {"quantity": "the change from the perfect film in the number of the cell's O other than a hydroxyl's with an initial-state shift of over +0.8 eV at charge +1", "methods_and_checks": ["Plane-wave PAW DFT in VASP 6.6.1, with the potentials In_d, Ga_d_GW, Zn, O and H, at 450 eV, in a periodic amorphous cell of about 72 metal atoms, made self-consistent at the one k-point (¼, ¼, ¼). Each run begins with a rough one in PBEsol, which in a charged cell gives a BRMIX warning, as it starts from neutral atoms. Every run is a single point at a structure that r²SCAN relaxed in our DFT code, in a cell that a learned potential had quenched. A defect's structure is a minimum from a search about one site. It needn't be the lowest there, nor its charge the stable one. The cell has one defect for about 100 O, and a uniform background cancels any charge. Its O are matched to the perfect film's by the least movement, which also names any vacant site, and a distance from the defect is from the nearest of that site and its H. r²SCAN and LAK are meta-GGAs, and HSE06 is a screened hybrid. A shift is a core electron's binding energy, as XPS sees it, less its element's mean in the perfect cell. An initial-state shift has no hole, and is that of the depth of r²SCAN's 1s level, for the metals too. A shift with the hole comes from the cost in total energy of taking an electron from one atom's O 1s, In 3d, Ga 2p or Zn 2p shell and out of the cell, while the valence electrons relax, without spin, and the atoms and the other core electrons are held. That cost less the 1s level's depth is set against its mean over eight O, or two atoms of that metal, drawn at random from the perfect cell, and the difference is added to the initial-state shift. A defect's cell is aligned with the perfect one on the levels of the half of the atoms that lie furthest from the defect. The atoms described are any hydroxyl's O, the nearest metal to any H on metal and, where electrons are trapped, the nearby metal or pair of metals whose spheres gain most s electrons in r²SCAN. Beside an H, those must also match the metals that hold the electrons in our DFT code. If that leaves no O or no metal, the most changed one is added, which is that within 4 Å whose 1s level the defect moves most, up or down. In, Ga and Zn count as bonded to O within 2.65, 2.35 and 2.5 Å, and to H within 2.45, 2.2 and 2.25, and H to O within 1.3. An initial-state shift can have the wrong sign beside a defect: in our first 450 or so defects, r²SCAN's hole added 0.4 to 1.0 eV at a hydroxyl, and took 0.3 to 1.0 eV from a metal with trapped electrons, 0.2 ± 0.1 from a hydride's metal and 0.1 ± 0.2 from an O beside a vacancy. Beside a charged defect that was alone, with no free carriers, the shifts would be roughly 0.2 eV higher for each positive charge and lower for each negative one, which can be 100% of them, and that isn't added. The few drawn atoms leave the zero of the shifts with a hole unsure by about 0.04 eV, or 8% of a shift of 0.5 eV. In five defects' cells, a cutoff of 600 eV or four k-points moved r²SCAN's shifts by at most 0.01 eV, or 2% of their mean size. Between gases, such shifts were within about 5% of those of PySCF with all electrons, though each metal had only two or three gases. No larger cell was tried, and no second code has repeated a film. Against hydroxyls' measured O 1s shifts in eight crystalline hydroxides and oxyhydroxides, r²SCAN's were 14% (0.16 eV) off on average, mostly too small, which passes our bar of 25%. LAK's and HSE06's were 12% off. In amorphous InGaZnO₄, ZnGa₂O₄ and ZnAl₂O₄, seven separations of O 1s from a metal's line, less the same in that metal's own oxide, were 92% (0.23 eV) off in r²SCAN, which misses that bar, though the sources themselves scatter by 0.1 to 0.3 eV. The shifts of metal–metal bonds in GaSe and InSe had the right sign and were 33% too small, but are too few for a test. No shift at a vacancy or a hydride was checked."], "members": [{"member": "cell 1, site 103", "note": "Its form leaves a lasting rearrangement of the film.", "r²SCAN": 1.0}, {"member": "cell 1, site 131", "r²SCAN": -1.0}, {"member": "cell 1, site 80", "r²SCAN": -1.0}, {"member": "cell 1, site 83", "note": "Its form leaves a lasting rearrangement of the film.", "r²SCAN": 0.0}, {"member": "cell 2, site 110", "note": "Its form leaves a lasting rearrangement of the film.", "r²SCAN": 0.0}, {"member": "cell 2, site 119", "note": "Its form leaves a lasting rearrangement of the film.", "r²SCAN": 0.0}, {"member": "cell 2, site 146", "r²SCAN": 0.0}, {"member": "cell 2, site 98", "note": "Its form leaves a lasting rearrangement of the film.", "r²SCAN": 0.0}, {"member": "cell 3, site 113", "note": "Its form leaves a lasting rearrangement of the film.", "r²SCAN": 1.0}, {"member": "cell 3, site 128", "note": "Its form leaves a lasting rearrangement of the film.", "r²SCAN": 1.0}, {"member": "cell 3, site 145", "r²SCAN": 1.0}, {"member": "cell 4, site 118", "r²SCAN": -1.0}, {"member": "cell 4, site 125", "r²SCAN": 0.0}, {"member": "cell 4, site 130", "r²SCAN": 0.0}, {"member": "cell 4, site 133", "r²SCAN": -1.0}, {"member": "cell 5, site 107", "r²SCAN": 1.0}, {"member": "cell 5, site 79", "r²SCAN": 0.0}, {"member": "cell 5, site 97", "r²SCAN": 0.0}, {"member": "cell 6, site 102", "note": "Its form leaves a lasting rearrangement of the film.", "r²SCAN": 0.0}, {"member": "cell 6, site 108", "note": "Its form leaves a lasting rearrangement of the film.", "r²SCAN": 0.0}, {"member": "cell 6, site 118", "note": "Its form leaves a lasting rearrangement of the film. Its form lies over another that a wider search found at its site.", "r²SCAN": 0.0}, {"member": "cell 6, site 118, from a later search", "note": "Its form leaves a lasting rearrangement of the film.", "r²SCAN": 0.0}, {"member": "cell 6, site 94", "note": "Its form leaves a lasting rearrangement of the film.", "r²SCAN": 0.0}]}, {"quantity": "the In 3d shift of a metal with a share of the trapped electrons at charge −1 (with two electrons trapped on metals), with the hole, in eV", "methods_and_checks": ["Plane-wave PAW DFT in VASP 6.6.1, with the potentials In_d, Ga_d_GW, Zn, O and H, at 450 eV, in a periodic amorphous cell of about 72 metal atoms, made self-consistent at the one k-point (¼, ¼, ¼). Each run begins with a rough one in PBEsol, which in a charged cell gives a BRMIX warning, as it starts from neutral atoms. Every run is a single point at a structure that r²SCAN relaxed in our DFT code, in a cell that a learned potential had quenched. A defect's structure is a minimum from a search about one site. It needn't be the lowest there, nor its charge the stable one. The cell has one defect for about 100 O, and a uniform background cancels any charge. Its O are matched to the perfect film's by the least movement, which also names any vacant site, and a distance from the defect is from the nearest of that site and its H. r²SCAN and LAK are meta-GGAs, and HSE06 is a screened hybrid. A shift is a core electron's binding energy, as XPS sees it, less its element's mean in the perfect cell. An initial-state shift has no hole, and is that of the depth of r²SCAN's 1s level, for the metals too. A shift with the hole comes from the cost in total energy of taking an electron from one atom's O 1s, In 3d, Ga 2p or Zn 2p shell and out of the cell, while the valence electrons relax, without spin, and the atoms and the other core electrons are held. That cost less the 1s level's depth is set against its mean over eight O, or two atoms of that metal, drawn at random from the perfect cell, and the difference is added to the initial-state shift. A defect's cell is aligned with the perfect one on the levels of the half of the atoms that lie furthest from the defect. The atoms described are any hydroxyl's O, the nearest metal to any H on metal and, where electrons are trapped, the nearby metal or pair of metals whose spheres gain most s electrons in r²SCAN. Beside an H, those must also match the metals that hold the electrons in our DFT code. If that leaves no O or no metal, the most changed one is added, which is that within 4 Å whose 1s level the defect moves most, up or down. In, Ga and Zn count as bonded to O within 2.65, 2.35 and 2.5 Å, and to H within 2.45, 2.2 and 2.25, and H to O within 1.3. An initial-state shift can have the wrong sign beside a defect: in our first 450 or so defects, r²SCAN's hole added 0.4 to 1.0 eV at a hydroxyl, and took 0.3 to 1.0 eV from a metal with trapped electrons, 0.2 ± 0.1 from a hydride's metal and 0.1 ± 0.2 from an O beside a vacancy. Beside a charged defect that was alone, with no free carriers, the shifts would be roughly 0.2 eV higher for each positive charge and lower for each negative one, which can be 100% of them, and that isn't added. The few drawn atoms leave the zero of the shifts with a hole unsure by about 0.04 eV, or 8% of a shift of 0.5 eV. In five defects' cells, a cutoff of 600 eV or four k-points moved r²SCAN's shifts by at most 0.01 eV, or 2% of their mean size. Between gases, such shifts were within about 5% of those of PySCF with all electrons, though each metal had only two or three gases. No larger cell was tried, and no second code has repeated a film. Against hydroxyls' measured O 1s shifts in eight crystalline hydroxides and oxyhydroxides, r²SCAN's were 14% (0.16 eV) off on average, mostly too small, which passes our bar of 25%. LAK's and HSE06's were 12% off. In amorphous InGaZnO₄, ZnGa₂O₄ and ZnAl₂O₄, seven separations of O 1s from a metal's line, less the same in that metal's own oxide, were 92% (0.23 eV) off in r²SCAN, which misses that bar, though the sources themselves scatter by 0.1 to 0.3 eV. The shifts of metal–metal bonds in GaSe and InSe had the right sign and were 33% too small, but are too few for a test. No shift at a vacancy or a hydride was checked."], "members": [{"member": "cell 1, site 103, In 11 (3 O)", "note": "Its form is shallow in r²SCAN, and may ionise in a larger cell. Its form is of a sort that in HSE06 is almost never as stable as charge +1, except in Ga-rich films with no In.", "r²SCAN": -0.5, "LAK": -0.52, "HSE06": -0.56}, {"member": "cell 1, site 131, In 0 (5 O)", "note": "Its form is shallow in r²SCAN, and may ionise in a larger cell. Its form is of a sort that in HSE06 is almost never as stable as charge +1, except in Ga-rich films with no In.", "r²SCAN": -0.54, "LAK": -0.55, "HSE06": -0.67}, {"member": "cell 1, site 131, In 6 (4 O)", "note": "Its form is shallow in r²SCAN, and may ionise in a larger cell. Its form is of a sort that in HSE06 is almost never as stable as charge +1, except in Ga-rich films with no In.", "r²SCAN": -0.66, "LAK": -0.7, "HSE06": -0.78}, {"member": "cell 1, site 83, In 3 (4 O)", "note": "Its form is shallow in r²SCAN, and may ionise in a larger cell. Its form leaves a lasting rearrangement of the film. Its form is of a sort that in HSE06 is almost never as stable as charge +1, except in Ga-rich films with no In.", "r²SCAN": -0.49, "LAK": -0.51, "HSE06": -0.56}, {"member": "cell 2, site 110, In 0 (4 O)", "note": "Its form leaves a lasting rearrangement of the film. Its form lies over another that a wider search found at its site. Its form is of a sort that in HSE06 is almost never as stable as charge +1, except in Ga-rich films with no In.", "r²SCAN": -0.14, "LAK": -0.13, "HSE06": -0.17}, {"member": "cell 2, site 110, In 7 (4 O)", "note": "Its form leaves a lasting rearrangement of the film. Its form lies over another that a wider search found at its site. Its form is of a sort that in HSE06 is almost never as stable as charge +1, except in Ga-rich films with no In.", "r²SCAN": -0.32, "LAK": -0.35, "HSE06": -0.35}, {"member": "cell 2, site 119, In 0 (3 O)", "note": "Its form is shallow in r²SCAN, and may ionise in a larger cell. Its form is of a sort that in HSE06 is almost never as stable as charge +1, except in Ga-rich films with no In.", "r²SCAN": -0.74, "LAK": -0.74, "HSE06": -0.86}, {"member": "cell 3, site 113, In 7 (4 O)", "note": "Its form is shallow in r²SCAN, and may ionise in a larger cell. Its form is of a sort that in HSE06 is almost never as stable as charge +1, except in Ga-rich films with no In.", "r²SCAN": -0.59, "LAK": -0.61, "HSE06": -0.68}, {"member": "cell 3, site 128, In 9 (3 O)", "note": "Its form is shallow in r²SCAN, and may ionise in a larger cell. Its form is of a sort that in HSE06 is almost never as stable as charge +1, except in Ga-rich films with no In.", "r²SCAN": -0.75, "LAK": -0.8, "HSE06": -0.84}, {"member": "cell 3, site 145, from a search of the whole cell, In 7 (5 O)", "note": "Its form is shallow in r²SCAN, and may ionise in a larger cell. Its form is of a sort that in HSE06 is almost never as stable as charge +1, except in Ga-rich films with no In.", "r²SCAN": -0.66, "LAK": -0.69, "HSE06": -0.76}, {"member": "cell 3, site 145, from a search of the whole cell, In 9 (4 O)", "note": "Its form is shallow in r²SCAN, and may ionise in a larger cell. Its form is of a sort that in HSE06 is almost never as stable as charge +1, except in Ga-rich films with no In.", "r²SCAN": -0.45, "LAK": -0.52, "HSE06": -0.52}, {"member": "cell 3, site 83, In 9 (4 O)", "note": "Its form is shallow in r²SCAN, and may ionise in a larger cell. Its form is of a sort that in HSE06 is almost never as stable as charge +1, except in Ga-rich films with no In. Its form relaxes to another structure in HSE06.", "r²SCAN": -0.77, "LAK": -0.84, "HSE06": -0.96}, {"member": "cell 4, site 118, In 3 (3 O)", "note": "Its form is of a sort that in HSE06 is almost never as stable as charge +1, except in Ga-rich films with no In.", "r²SCAN": -0.35, "LAK": -0.41, "HSE06": -0.35}, {"member": "cell 4, site 118, In 6 (3 O)", "note": "Its form is of a sort that in HSE06 is almost never as stable as charge +1, except in Ga-rich films with no In.", "r²SCAN": -0.25, "LAK": -0.29, "HSE06": -0.27}, {"member": "cell 4, site 130, In 3 (3 O)", "note": "Its form leaves a lasting rearrangement of the film. Its form lies over another that a wider search found at its site. Its form is of a sort that in HSE06 is almost never as stable as charge +1, except in Ga-rich films with no In.", "r²SCAN": -0.45, "LAK": -0.51, "HSE06": -0.47}, {"member": "cell 4, site 130, In 6 (4 O)", "note": "Its form leaves a lasting rearrangement of the film. Its form lies over another that a wider search found at its site. Its form is of a sort that in HSE06 is almost never as stable as charge +1, except in Ga-rich films with no In.", "r²SCAN": -0.67, "LAK": -0.74, "HSE06": -0.73}, {"member": "cell 4, site 130, from a search of the whole cell, In 3 (3 O)", "note": "Its form leaves a lasting rearrangement of the film. Its form is of a sort that in HSE06 is almost never as stable as charge +1, except in Ga-rich films with no In.", "r²SCAN": -0.21, "LAK": -0.27, "HSE06": -0.2}, {"member": "cell 4, site 130, from a search of the whole cell, In 6 (3 O)", "note": "Its form leaves a lasting rearrangement of the film. Its form is of a sort that in HSE06 is almost never as stable as charge +1, except in Ga-rich films with no In.", "r²SCAN": -0.22, "LAK": -0.28, "HSE06": -0.23}, {"member": "cell 4, site 133, In 3 (3 O)", "note": "Its form leaves a lasting rearrangement of the film. Its form is of a sort that in HSE06 is almost never as stable as charge +1, except in Ga-rich films with no In.", "r²SCAN": -0.43, "LAK": -0.51, "HSE06": -0.45}, {"member": "cell 4, site 133, In 6 (3 O)", "note": "Its form leaves a lasting rearrangement of the film. Its form is of a sort that in HSE06 is almost never as stable as charge +1, except in Ga-rich films with no In.", "r²SCAN": -0.26, "LAK": -0.32, "HSE06": -0.29}, {"member": "cell 5, site 107, In 3 (4 O)", "note": "Its form leaves a lasting rearrangement of the film. Its form is of a sort that in HSE06 is almost never as stable as charge +1, except in Ga-rich films with no In.", "r²SCAN": -0.2, "LAK": -0.22, "HSE06": -0.23}, {"member": "cell 5, site 107, In 9 (3 O)", "note": "Its form leaves a lasting rearrangement of the film. Its form is of a sort that in HSE06 is almost never as stable as charge +1, except in Ga-rich films with no In.", "r²SCAN": -0.09, "LAK": -0.11, "HSE06": -0.08}, {"member": "cell 5, site 79, In 9 (3 O)", "note": "Its form lies over another that a wider search found at its site. Its form is of a sort that in HSE06 is almost never as stable as charge +1, except in Ga-rich films with no In.", "r²SCAN": 0.13, "LAK": 0.14, "HSE06": 0.13}, {"member": "cell 5, site 97, In 2 (4 O)", "note": "Its form leaves a lasting rearrangement of the film. Its form is of a sort that in HSE06 is almost never as stable as charge +1, except in Ga-rich films with no In.", "r²SCAN": -0.34, "LAK": -0.33, "HSE06": -0.41}, {"member": "cell 6, site 108, In 9 (2 O)", "note": "Its form is shallow in r²SCAN, and may ionise in a larger cell. Its form is of a sort that in HSE06 is almost never as stable as charge +1, except in Ga-rich films with no In.", "r²SCAN": -0.7, "LAK": -0.73, "HSE06": -0.74}, {"member": "cell 6, site 94, In 7 (5 O)", "note": "Its form is shallow in r²SCAN, and may ionise in a larger cell. Its form leaves a lasting rearrangement of the film. Its form is of a sort that in HSE06 is almost never as stable as charge +1, except in Ga-rich films with no In.", "r²SCAN": -0.74, "LAK": -0.76, "HSE06": -0.88}], "agreement": {"margin": 0.05, "all methods": {"on_each_member's_sign": {"agree": 26, "disagree": 0}, "on_each_pair's_order": {"agree": 270, "disagree": 1, "too_close_to_tell": 54}}, "LAK against r²SCAN": {"on_each_member's_sign": {"agree": 26, "disagree": 0}, "on_each_pair's_order": {"agree": 273, "disagree": 0, "too_close_to_tell": 52}, "mean_difference": -0.035, "mean_absolute_difference_as_percent_of_the_mean_size": 8.3, "mean_absolute_difference_in_changes_between_members_as_percent_of_their_mean_size": 11.3}, "HSE06 against r²SCAN": {"on_each_member's_sign": {"agree": 26, "disagree": 0}, "on_each_pair's_order": {"agree": 283, "disagree": 0, "too_close_to_tell": 42}, "mean_difference": -0.0585, "mean_absolute_difference_as_percent_of_the_mean_size": 13.4, "mean_absolute_difference_in_changes_between_members_as_percent_of_their_mean_size": 21.3}}}, {"quantity": "the In 3d shift of the most changed metal within 4 Å at charge +1, with the hole, in eV", "methods_and_checks": ["Plane-wave PAW DFT in VASP 6.6.1, with the potentials In_d, Ga_d_GW, Zn, O and H, at 450 eV, in a periodic amorphous cell of about 72 metal atoms, made self-consistent at the one k-point (¼, ¼, ¼). Each run begins with a rough one in PBEsol, which in a charged cell gives a BRMIX warning, as it starts from neutral atoms. Every run is a single point at a structure that r²SCAN relaxed in our DFT code, in a cell that a learned potential had quenched. A defect's structure is a minimum from a search about one site. It needn't be the lowest there, nor its charge the stable one. The cell has one defect for about 100 O, and a uniform background cancels any charge. Its O are matched to the perfect film's by the least movement, which also names any vacant site, and a distance from the defect is from the nearest of that site and its H. r²SCAN and LAK are meta-GGAs, and HSE06 is a screened hybrid. A shift is a core electron's binding energy, as XPS sees it, less its element's mean in the perfect cell. An initial-state shift has no hole, and is that of the depth of r²SCAN's 1s level, for the metals too. A shift with the hole comes from the cost in total energy of taking an electron from one atom's O 1s, In 3d, Ga 2p or Zn 2p shell and out of the cell, while the valence electrons relax, without spin, and the atoms and the other core electrons are held. That cost less the 1s level's depth is set against its mean over eight O, or two atoms of that metal, drawn at random from the perfect cell, and the difference is added to the initial-state shift. A defect's cell is aligned with the perfect one on the levels of the half of the atoms that lie furthest from the defect. The atoms described are any hydroxyl's O, the nearest metal to any H on metal and, where electrons are trapped, the nearby metal or pair of metals whose spheres gain most s electrons in r²SCAN. Beside an H, those must also match the metals that hold the electrons in our DFT code. If that leaves no O or no metal, the most changed one is added, which is that within 4 Å whose 1s level the defect moves most, up or down. In, Ga and Zn count as bonded to O within 2.65, 2.35 and 2.5 Å, and to H within 2.45, 2.2 and 2.25, and H to O within 1.3. An initial-state shift can have the wrong sign beside a defect: in our first 450 or so defects, r²SCAN's hole added 0.4 to 1.0 eV at a hydroxyl, and took 0.3 to 1.0 eV from a metal with trapped electrons, 0.2 ± 0.1 from a hydride's metal and 0.1 ± 0.2 from an O beside a vacancy. Beside a charged defect that was alone, with no free carriers, the shifts would be roughly 0.2 eV higher for each positive charge and lower for each negative one, which can be 100% of them, and that isn't added. The few drawn atoms leave the zero of the shifts with a hole unsure by about 0.04 eV, or 8% of a shift of 0.5 eV. In five defects' cells, a cutoff of 600 eV or four k-points moved r²SCAN's shifts by at most 0.01 eV, or 2% of their mean size. Between gases, such shifts were within about 5% of those of PySCF with all electrons, though each metal had only two or three gases. No larger cell was tried, and no second code has repeated a film. Against hydroxyls' measured O 1s shifts in eight crystalline hydroxides and oxyhydroxides, r²SCAN's were 14% (0.16 eV) off on average, mostly too small, which passes our bar of 25%. LAK's and HSE06's were 12% off. In amorphous InGaZnO₄, ZnGa₂O₄ and ZnAl₂O₄, seven separations of O 1s from a metal's line, less the same in that metal's own oxide, were 92% (0.23 eV) off in r²SCAN, which misses that bar, though the sources themselves scatter by 0.1 to 0.3 eV. The shifts of metal–metal bonds in GaSe and InSe had the right sign and were 33% too small, but are too few for a test. No shift at a vacancy or a hydride was checked."], "members": [{"member": "cell 1, site 103, In 4 (5 O)", "note": "Its form leaves a lasting rearrangement of the film.", "r²SCAN": 0.72, "LAK": 0.77, "HSE06": 0.76}, {"member": "cell 2, site 119, In 0 (6 O)", "note": "Its form leaves a lasting rearrangement of the film.", "r²SCAN": 0.67, "LAK": 0.73, "HSE06": 0.71}, {"member": "cell 2, site 98, In 6 (6 O)", "note": "Its form leaves a lasting rearrangement of the film.", "r²SCAN": 0.17, "LAK": 0.2, "HSE06": 0.16}, {"member": "cell 3, site 113, In 10 (5 O)", "note": "Its form leaves a lasting rearrangement of the film.", "r²SCAN": 0.11, "LAK": 0.11, "HSE06": 0.11}, {"member": "cell 6, site 118, from a later search, In 7 (5 O)", "note": "Its form leaves a lasting rearrangement of the film.", "r²SCAN": 0.26, "LAK": 0.28, "HSE06": 0.3}], "agreement": {"margin": 0.05, "all methods": {"on_each_member's_sign": {"agree": 5, "disagree": 0}, "on_each_pair's_order": {"agree": 8, "disagree": 0, "too_close_to_tell": 2}}, "LAK against r²SCAN": {"on_each_member's_sign": {"agree": 5, "disagree": 0}, "on_each_pair's_order": {"agree": 9, "disagree": 0, "too_close_to_tell": 1}, "mean_difference": 0.032, "mean_absolute_difference_as_percent_of_the_mean_size": 8.3, "mean_absolute_difference_in_changes_between_members_as_percent_of_their_mean_size": 8.7}, "HSE06 against r²SCAN": {"on_each_member's_sign": {"agree": 5, "disagree": 0}, "on_each_pair's_order": {"agree": 8, "disagree": 0, "too_close_to_tell": 2}, "mean_difference": 0.022, "mean_absolute_difference_as_percent_of_the_mean_size": 6.7, "mean_absolute_difference_in_changes_between_members_as_percent_of_their_mean_size": 8.1}}}, {"quantity": "the O 1s shift of the most changed O within 4 Å at charge −1, with the hole, in eV", "methods_and_checks": ["Plane-wave PAW DFT in VASP 6.6.1, with the potentials In_d, Ga_d_GW, Zn, O and H, at 450 eV, in a periodic amorphous cell of about 72 metal atoms, made self-consistent at the one k-point (¼, ¼, ¼). Each run begins with a rough one in PBEsol, which in a charged cell gives a BRMIX warning, as it starts from neutral atoms. Every run is a single point at a structure that r²SCAN relaxed in our DFT code, in a cell that a learned potential had quenched. A defect's structure is a minimum from a search about one site. It needn't be the lowest there, nor its charge the stable one. The cell has one defect for about 100 O, and a uniform background cancels any charge. Its O are matched to the perfect film's by the least movement, which also names any vacant site, and a distance from the defect is from the nearest of that site and its H. r²SCAN and LAK are meta-GGAs, and HSE06 is a screened hybrid. A shift is a core electron's binding energy, as XPS sees it, less its element's mean in the perfect cell. An initial-state shift has no hole, and is that of the depth of r²SCAN's 1s level, for the metals too. A shift with the hole comes from the cost in total energy of taking an electron from one atom's O 1s, In 3d, Ga 2p or Zn 2p shell and out of the cell, while the valence electrons relax, without spin, and the atoms and the other core electrons are held. That cost less the 1s level's depth is set against its mean over eight O, or two atoms of that metal, drawn at random from the perfect cell, and the difference is added to the initial-state shift. A defect's cell is aligned with the perfect one on the levels of the half of the atoms that lie furthest from the defect. The atoms described are any hydroxyl's O, the nearest metal to any H on metal and, where electrons are trapped, the nearby metal or pair of metals whose spheres gain most s electrons in r²SCAN. Beside an H, those must also match the metals that hold the electrons in our DFT code. If that leaves no O or no metal, the most changed one is added, which is that within 4 Å whose 1s level the defect moves most, up or down. In, Ga and Zn count as bonded to O within 2.65, 2.35 and 2.5 Å, and to H within 2.45, 2.2 and 2.25, and H to O within 1.3. An initial-state shift can have the wrong sign beside a defect: in our first 450 or so defects, r²SCAN's hole added 0.4 to 1.0 eV at a hydroxyl, and took 0.3 to 1.0 eV from a metal with trapped electrons, 0.2 ± 0.1 from a hydride's metal and 0.1 ± 0.2 from an O beside a vacancy. Beside a charged defect that was alone, with no free carriers, the shifts would be roughly 0.2 eV higher for each positive charge and lower for each negative one, which can be 100% of them, and that isn't added. The few drawn atoms leave the zero of the shifts with a hole unsure by about 0.04 eV, or 8% of a shift of 0.5 eV. In five defects' cells, a cutoff of 600 eV or four k-points moved r²SCAN's shifts by at most 0.01 eV, or 2% of their mean size. Between gases, such shifts were within about 5% of those of PySCF with all electrons, though each metal had only two or three gases. No larger cell was tried, and no second code has repeated a film. Against hydroxyls' measured O 1s shifts in eight crystalline hydroxides and oxyhydroxides, r²SCAN's were 14% (0.16 eV) off on average, mostly too small, which passes our bar of 25%. LAK's and HSE06's were 12% off. In amorphous InGaZnO₄, ZnGa₂O₄ and ZnAl₂O₄, seven separations of O 1s from a metal's line, less the same in that metal's own oxide, were 92% (0.23 eV) off in r²SCAN, which misses that bar, though the sources themselves scatter by 0.1 to 0.3 eV. The shifts of metal–metal bonds in GaSe and InSe had the right sign and were 33% too small, but are too few for a test. No shift at a vacancy or a hydride was checked."], "members": [{"member": "cell 1, site 103, O 103 (InZn2)", "note": "Its form is of a sort that usually isn't the lowest at this charge.", "r²SCAN": -0.94, "LAK": -0.97, "HSE06": -0.97}, {"member": "cell 1, site 131, O 108 (Zn3)", "note": "Its form is of a sort that usually isn't the lowest at this charge.", "r²SCAN": -0.71, "LAK": -0.73, "HSE06": -0.75}, {"member": "cell 1, site 80, O 140 (In2Zn)", "note": "Its form leaves a lasting rearrangement of the film. Its form is of a sort that usually isn't the lowest at this charge.", "r²SCAN": -0.58, "LAK": -0.59, "HSE06": -0.58}, {"member": "cell 1, site 83, O 117 (InZn3)", "note": "Its form is of a sort that usually isn't the lowest at this charge.", "r²SCAN": -0.65, "LAK": -0.68, "HSE06": -0.66}, {"member": "cell 2, site 110, O 102 (InGaZn)", "note": "Its form leaves a lasting rearrangement of the film. Its form is of a sort that usually isn't the lowest at this charge.", "r²SCAN": -0.16, "LAK": -0.16, "HSE06": -0.16}, {"member": "cell 2, site 119, O 103 (In2Zn2)", "note": "Its form leaves a lasting rearrangement of the film. Its form is of a sort that usually isn't the lowest at this charge.", "r²SCAN": -0.74, "LAK": -0.76, "HSE06": -0.75}, {"member": "cell 2, site 146, O 123 (InGaZn2)", "note": "Its form leaves a lasting rearrangement of the film. Its form is of a sort that usually isn't the lowest at this charge.", "r²SCAN": 0.44, "LAK": 0.46, "HSE06": 0.45}, {"member": "cell 2, site 98, O 86 (InZn2)", "note": "Its form is of a sort that usually isn't the lowest at this charge.", "r²SCAN": -0.99, "LAK": -1.0, "HSE06": -1.02}, {"member": "cell 3, site 113, O 113 (GaZn3)", "note": "Its form is of a sort that usually isn't the lowest at this charge.", "r²SCAN": -0.31, "LAK": -0.33, "HSE06": -0.33}, {"member": "cell 3, site 128, O 101 (InZn3)", "note": "Its form is of a sort that usually isn't the lowest at this charge.", "r²SCAN": -1.05, "LAK": -1.09, "HSE06": -1.09}, {"member": "cell 3, site 145, O 72 (InZn3)", "note": "Its form is of a sort that usually isn't the lowest at this charge.", "r²SCAN": -0.03, "LAK": -0.05, "HSE06": -0.03}, {"member": "cell 3, site 83, O 123 (InZn2)", "note": "Its form is of a sort that usually isn't the lowest at this charge.", "r²SCAN": -0.78, "LAK": -0.81, "HSE06": -0.83}, {"member": "cell 4, site 118, O 90 (InGaZn)", "note": "Its form is of a sort that usually isn't the lowest at this charge.", "r²SCAN": -0.31, "LAK": -0.3, "HSE06": -0.31}, {"member": "cell 4, site 125, O 94 (GaZn2)", "note": "Its form is of a sort that usually isn't the lowest at this charge.", "r²SCAN": -0.48, "LAK": -0.48, "HSE06": -0.5}, {"member": "cell 4, site 130, O 92 (Ga2Zn)", "note": "Its form leaves a lasting rearrangement of the film. Its form is of a sort that usually isn't the lowest at this charge.", "r²SCAN": 0.82, "LAK": 0.86, "HSE06": 0.86}, {"member": "cell 4, site 133, O 124 (GaZn3)", "note": "Its form is of a sort that usually isn't the lowest at this charge.", "r²SCAN": 0.33, "LAK": 0.33, "HSE06": 0.33}, {"member": "cell 5, site 107, O 125 (InZn3)", "note": "Its form is of a sort that usually isn't the lowest at this charge.", "r²SCAN": -0.41, "LAK": -0.44, "HSE06": -0.43}, {"member": "cell 5, site 79, O 79 (Zn4)", "note": "Its form is of a sort that usually isn't the lowest at this charge.", "r²SCAN": -1.17, "LAK": -1.23, "HSE06": -1.24}, {"member": "cell 5, site 97, O 80 (GaZn3)", "note": "Its form is of a sort that usually isn't the lowest at this charge.", "r²SCAN": 0.3, "LAK": 0.28, "HSE06": 0.3}, {"member": "cell 5, site 98, O 94 (InZn3)", "note": "Its form is of a sort that usually isn't the lowest at this charge.", "r²SCAN": -0.36, "LAK": -0.38, "HSE06": -0.4}, {"member": "cell 6, site 102, O 143 (InGa2Zn)", "note": "Its form is of a sort that usually isn't the lowest at this charge.", "r²SCAN": -0.46, "LAK": -0.5, "HSE06": -0.48}, {"member": "cell 6, site 108, O 101 (InGaZn)", "note": "Its form leaves a lasting rearrangement of the film. Its form is of a sort that usually isn't the lowest at this charge.", "r²SCAN": -0.1, "LAK": -0.09, "HSE06": -0.09}, {"member": "cell 6, site 118, O 118 (In2Zn2)", "note": "Its form is of a sort that usually isn't the lowest at this charge.", "r²SCAN": -0.27, "LAK": -0.28, "HSE06": -0.29}, {"member": "cell 6, site 94, O 146 (InGa2)", "note": "Its form leaves a lasting rearrangement of the film. Its form is of a sort that usually isn't the lowest at this charge.", "r²SCAN": -0.41, "LAK": -0.4, "HSE06": -0.42}], "agreement": {"margin": 0.05, "all methods": {"on_each_member's_sign": {"agree": 23, "disagree": 0, "too_close_to_tell": 1}, "on_each_pair's_order": {"agree": 258, "disagree": 0, "too_close_to_tell": 18}}, "LAK against r²SCAN": {"on_each_member's_sign": {"agree": 23, "disagree": 0, "too_close_to_tell": 1}, "on_each_pair's_order": {"agree": 258, "disagree": 0, "too_close_to_tell": 18}, "mean_difference": -0.0133, "mean_absolute_difference_as_percent_of_the_mean_size": 3.9, "mean_absolute_difference_in_changes_between_members_as_percent_of_their_mean_size": 4.4}, "HSE06 against r²SCAN": {"on_each_member's_sign": {"agree": 23, "disagree": 0, "too_close_to_tell": 1}, "on_each_pair's_order": {"agree": 261, "disagree": 0, "too_close_to_tell": 15}, "mean_difference": -0.0154, "mean_absolute_difference_as_percent_of_the_mean_size": 3.8, "mean_absolute_difference_in_changes_between_members_as_percent_of_their_mean_size": 4.6}}}, {"quantity": "the O 1s shift of a hydroxyl's O at charge +1, with the hole, in eV", "methods_and_checks": ["Plane-wave PAW DFT in VASP 6.6.1, with the potentials In_d, Ga_d_GW, Zn, O and H, at 450 eV, in a periodic amorphous cell of about 72 metal atoms, made self-consistent at the one k-point (¼, ¼, ¼). Each run begins with a rough one in PBEsol, which in a charged cell gives a BRMIX warning, as it starts from neutral atoms. Every run is a single point at a structure that r²SCAN relaxed in our DFT code, in a cell that a learned potential had quenched. A defect's structure is a minimum from a search about one site. It needn't be the lowest there, nor its charge the stable one. The cell has one defect for about 100 O, and a uniform background cancels any charge. Its O are matched to the perfect film's by the least movement, which also names any vacant site, and a distance from the defect is from the nearest of that site and its H. r²SCAN and LAK are meta-GGAs, and HSE06 is a screened hybrid. A shift is a core electron's binding energy, as XPS sees it, less its element's mean in the perfect cell. An initial-state shift has no hole, and is that of the depth of r²SCAN's 1s level, for the metals too. A shift with the hole comes from the cost in total energy of taking an electron from one atom's O 1s, In 3d, Ga 2p or Zn 2p shell and out of the cell, while the valence electrons relax, without spin, and the atoms and the other core electrons are held. That cost less the 1s level's depth is set against its mean over eight O, or two atoms of that metal, drawn at random from the perfect cell, and the difference is added to the initial-state shift. A defect's cell is aligned with the perfect one on the levels of the half of the atoms that lie furthest from the defect. The atoms described are any hydroxyl's O, the nearest metal to any H on metal and, where electrons are trapped, the nearby metal or pair of metals whose spheres gain most s electrons in r²SCAN. Beside an H, those must also match the metals that hold the electrons in our DFT code. If that leaves no O or no metal, the most changed one is added, which is that within 4 Å whose 1s level the defect moves most, up or down. In, Ga and Zn count as bonded to O within 2.65, 2.35 and 2.5 Å, and to H within 2.45, 2.2 and 2.25, and H to O within 1.3. An initial-state shift can have the wrong sign beside a defect: in our first 450 or so defects, r²SCAN's hole added 0.4 to 1.0 eV at a hydroxyl, and took 0.3 to 1.0 eV from a metal with trapped electrons, 0.2 ± 0.1 from a hydride's metal and 0.1 ± 0.2 from an O beside a vacancy. Beside a charged defect that was alone, with no free carriers, the shifts would be roughly 0.2 eV higher for each positive charge and lower for each negative one, which can be 100% of them, and that isn't added. The few drawn atoms leave the zero of the shifts with a hole unsure by about 0.04 eV, or 8% of a shift of 0.5 eV. In five defects' cells, a cutoff of 600 eV or four k-points moved r²SCAN's shifts by at most 0.01 eV, or 2% of their mean size. Between gases, such shifts were within about 5% of those of PySCF with all electrons, though each metal had only two or three gases. No larger cell was tried, and no second code has repeated a film. Against hydroxyls' measured O 1s shifts in eight crystalline hydroxides and oxyhydroxides, r²SCAN's were 14% (0.16 eV) off on average, mostly too small, which passes our bar of 25%. LAK's and HSE06's were 12% off. In amorphous InGaZnO₄, ZnGa₂O₄ and ZnAl₂O₄, seven separations of O 1s from a metal's line, less the same in that metal's own oxide, were 92% (0.23 eV) off in r²SCAN, which misses that bar, though the sources themselves scatter by 0.1 to 0.3 eV. The shifts of metal–metal bonds in GaSe and InSe had the right sign and were 33% too small, but are too few for a test. No shift at a vacancy or a hydride was checked."], "members": [{"member": "cell 1, site 103, O 119 (InZn2)", "note": "Its form leaves a lasting rearrangement of the film.", "r²SCAN": 1.45, "LAK": 1.57, "HSE06": 1.48}, {"member": "cell 1, site 131, O 97 (InZn2)", "r²SCAN": 1.86, "LAK": 2.0, "HSE06": 1.91}, {"member": "cell 1, site 80, O 79 (GaZn)", "r²SCAN": 1.76, "LAK": 1.93, "HSE06": 1.81}, {"member": "cell 1, site 83, O 111 (GaZn2)", "note": "Its form leaves a lasting rearrangement of the film.", "r²SCAN": 1.54, "LAK": 1.66, "HSE06": 1.58}, {"member": "cell 2, site 110, O 116 (Zn3)", "note": "Its form leaves a lasting rearrangement of the film.", "r²SCAN": 1.25, "LAK": 1.39, "HSE06": 1.24}, {"member": "cell 2, site 119, O 119 (In2Zn)", "note": "Its form leaves a lasting rearrangement of the film.", "r²SCAN": 1.44, "LAK": 1.59, "HSE06": 1.48}, {"member": "cell 2, site 146, O 135 (InZn)", "r²SCAN": 0.24, "LAK": 0.39, "HSE06": 0.24}, {"member": "cell 2, site 98, O 74 (GaZn2)", "note": "Its form leaves a lasting rearrangement of the film.", "r²SCAN": 1.49, "LAK": 1.63, "HSE06": 1.52}, {"member": "cell 3, site 113, O 122 (InZn2)", "note": "Its form leaves a lasting rearrangement of the film.", "r²SCAN": 1.29, "LAK": 1.4, "HSE06": 1.3}, {"member": "cell 3, site 128, O 101 (InZn)", "note": "Its form leaves a lasting rearrangement of the film.", "r²SCAN": 1.03, "LAK": 1.15, "HSE06": 1.05}, {"member": "cell 3, site 145, O 154 (Zn3)", "r²SCAN": 1.65, "LAK": 1.78, "HSE06": 1.69}, {"member": "cell 4, site 118, O 77 (InZn2)", "r²SCAN": 1.96, "LAK": 2.1, "HSE06": 1.99}, {"member": "cell 4, site 125, O 95 (GaZn2)", "r²SCAN": 2.07, "LAK": 2.21, "HSE06": 2.13}, {"member": "cell 4, site 130, O 84 (GaZn)", "r²SCAN": 1.94, "LAK": 2.08, "HSE06": 2.0}, {"member": "cell 4, site 133, O 99 (Zn3)", "r²SCAN": 0.87, "LAK": 0.98, "HSE06": 0.86}, {"member": "cell 5, site 107, O 141 (Zn3)", "r²SCAN": 1.69, "LAK": 1.82, "HSE06": 1.75}, {"member": "cell 5, site 79, O 142 (InGaZn)", "r²SCAN": 1.1, "LAK": 1.24, "HSE06": 1.11}, {"member": "cell 5, site 97, O 122 (Zn3)", "r²SCAN": 1.05, "LAK": 1.17, "HSE06": 1.06}, {"member": "cell 6, site 102, O 114 (InGaZn)", "note": "Its form leaves a lasting rearrangement of the film.", "r²SCAN": 2.12, "LAK": 2.27, "HSE06": 2.17}, {"member": "cell 6, site 108, O 152 (GaZn2)", "note": "Its form leaves a lasting rearrangement of the film.", "r²SCAN": 1.62, "LAK": 1.73, "HSE06": 1.66}, {"member": "cell 6, site 118, O 144 (InZn2)", "note": "Its form leaves a lasting rearrangement of the film. Its form lies over another that a wider search found at its site.", "r²SCAN": 0.63, "LAK": 0.75, "HSE06": 0.61}, {"member": "cell 6, site 118, from a later search, O 149 (InZn2)", "note": "Its form leaves a lasting rearrangement of the film.", "r²SCAN": 0.97, "LAK": 1.09, "HSE06": 0.97}, {"member": "cell 6, site 94, O 94 (Ga2)", "note": "Its form leaves a lasting rearrangement of the film.", "r²SCAN": 1.66, "LAK": 1.78, "HSE06": 1.7}], "agreement": {"margin": 0.05, "all methods": {"on_each_member's_sign": {"agree": 23, "disagree": 0}, "on_each_pair's_order": {"agree": 239, "disagree": 0, "too_close_to_tell": 14}}, "LAK against r²SCAN": {"on_each_member's_sign": {"agree": 23, "disagree": 0}, "on_each_pair's_order": {"agree": 239, "disagree": 0, "too_close_to_tell": 14}, "mean_difference": 0.132, "mean_absolute_difference_as_percent_of_the_mean_size": 9.3, "mean_absolute_difference_in_changes_between_members_as_percent_of_their_mean_size": 3.2}, "HSE06 against r²SCAN": {"on_each_member's_sign": {"agree": 23, "disagree": 0}, "on_each_pair's_order": {"agree": 239, "disagree": 0, "too_close_to_tell": 14}, "mean_difference": 0.0274, "mean_absolute_difference_as_percent_of_the_mean_size": 2.2, "mean_absolute_difference_in_changes_between_members_as_percent_of_their_mean_size": 5.2}}}, {"quantity": "the O 1s shift of a hydroxyl's O at charge −1 (with two electrons trapped on metals), with the hole, in eV", "methods_and_checks": ["Plane-wave PAW DFT in VASP 6.6.1, with the potentials In_d, Ga_d_GW, Zn, O and H, at 450 eV, in a periodic amorphous cell of about 72 metal atoms, made self-consistent at the one k-point (¼, ¼, ¼). Each run begins with a rough one in PBEsol, which in a charged cell gives a BRMIX warning, as it starts from neutral atoms. Every run is a single point at a structure that r²SCAN relaxed in our DFT code, in a cell that a learned potential had quenched. A defect's structure is a minimum from a search about one site. It needn't be the lowest there, nor its charge the stable one. The cell has one defect for about 100 O, and a uniform background cancels any charge. Its O are matched to the perfect film's by the least movement, which also names any vacant site, and a distance from the defect is from the nearest of that site and its H. r²SCAN and LAK are meta-GGAs, and HSE06 is a screened hybrid. A shift is a core electron's binding energy, as XPS sees it, less its element's mean in the perfect cell. An initial-state shift has no hole, and is that of the depth of r²SCAN's 1s level, for the metals too. A shift with the hole comes from the cost in total energy of taking an electron from one atom's O 1s, In 3d, Ga 2p or Zn 2p shell and out of the cell, while the valence electrons relax, without spin, and the atoms and the other core electrons are held. That cost less the 1s level's depth is set against its mean over eight O, or two atoms of that metal, drawn at random from the perfect cell, and the difference is added to the initial-state shift. A defect's cell is aligned with the perfect one on the levels of the half of the atoms that lie furthest from the defect. The atoms described are any hydroxyl's O, the nearest metal to any H on metal and, where electrons are trapped, the nearby metal or pair of metals whose spheres gain most s electrons in r²SCAN. Beside an H, those must also match the metals that hold the electrons in our DFT code. If that leaves no O or no metal, the most changed one is added, which is that within 4 Å whose 1s level the defect moves most, up or down. In, Ga and Zn count as bonded to O within 2.65, 2.35 and 2.5 Å, and to H within 2.45, 2.2 and 2.25, and H to O within 1.3. An initial-state shift can have the wrong sign beside a defect: in our first 450 or so defects, r²SCAN's hole added 0.4 to 1.0 eV at a hydroxyl, and took 0.3 to 1.0 eV from a metal with trapped electrons, 0.2 ± 0.1 from a hydride's metal and 0.1 ± 0.2 from an O beside a vacancy. Beside a charged defect that was alone, with no free carriers, the shifts would be roughly 0.2 eV higher for each positive charge and lower for each negative one, which can be 100% of them, and that isn't added. The few drawn atoms leave the zero of the shifts with a hole unsure by about 0.04 eV, or 8% of a shift of 0.5 eV. In five defects' cells, a cutoff of 600 eV or four k-points moved r²SCAN's shifts by at most 0.01 eV, or 2% of their mean size. Between gases, such shifts were within about 5% of those of PySCF with all electrons, though each metal had only two or three gases. No larger cell was tried, and no second code has repeated a film. Against hydroxyls' measured O 1s shifts in eight crystalline hydroxides and oxyhydroxides, r²SCAN's were 14% (0.16 eV) off on average, mostly too small, which passes our bar of 25%. LAK's and HSE06's were 12% off. In amorphous InGaZnO₄, ZnGa₂O₄ and ZnAl₂O₄, seven separations of O 1s from a metal's line, less the same in that metal's own oxide, were 92% (0.23 eV) off in r²SCAN, which misses that bar, though the sources themselves scatter by 0.1 to 0.3 eV. The shifts of metal–metal bonds in GaSe and InSe had the right sign and were 33% too small, but are too few for a test. No shift at a vacancy or a hydride was checked."], "members": [{"member": "cell 1, site 103, O 123 (In2Zn)", "note": "Its form is shallow in r²SCAN, and may ionise in a larger cell. Its form is of a sort that in HSE06 is almost never as stable as charge +1, except in Ga-rich films with no In.", "r²SCAN": 1.61, "LAK": 1.74, "HSE06": 1.63}, {"member": "cell 1, site 131, O 113 (In2Zn2)", "note": "Its form is shallow in r²SCAN, and may ionise in a larger cell. Its form is of a sort that in HSE06 is almost never as stable as charge +1, except in Ga-rich films with no In.", "r²SCAN": 0.66, "LAK": 0.76, "HSE06": 0.62}, {"member": "cell 1, site 80, O 134 (In2Zn)", "note": "Its form is shallow in r²SCAN, and may ionise in a larger cell. Its form is of a sort that in HSE06 is almost never as stable as charge +1, except in Ga-rich films with no In.", "r²SCAN": 1.45, "LAK": 1.58, "HSE06": 1.46}, {"member": "cell 1, site 83, O 117 (GaZn2)", "note": "Its form is shallow in r²SCAN, and may ionise in a larger cell. Its form leaves a lasting rearrangement of the film. Its form is of a sort that in HSE06 is almost never as stable as charge +1, except in Ga-rich films with no In.", "r²SCAN": 1.49, "LAK": 1.59, "HSE06": 1.5}, {"member": "cell 2, site 110, O 103 (InZn2)", "note": "Its form leaves a lasting rearrangement of the film. Its form lies over another that a wider search found at its site. Its form is of a sort that in HSE06 is almost never as stable as charge +1, except in Ga-rich films with no In.", "r²SCAN": 0.28, "LAK": 0.37, "HSE06": 0.27}, {"member": "cell 2, site 110, from a search of the whole cell, O 83 (Zn3)", "note": "Its form is shallow in r²SCAN, and may ionise in a larger cell. Its form leaves a lasting rearrangement of the film. Its form is of a sort that in HSE06 is almost never as stable as charge +1, except in Ga-rich films with no In.", "r²SCAN": 1.01, "LAK": 1.12, "HSE06": 1.02}, {"member": "cell 2, site 119, O 119 (InZn)", "note": "Its form is shallow in r²SCAN, and may ionise in a larger cell. Its form is of a sort that in HSE06 is almost never as stable as charge +1, except in Ga-rich films with no In.", "r²SCAN": 0.25, "LAK": 0.35, "HSE06": 0.18}, {"member": "cell 2, site 146, O 135 (In3)", "note": "Its form is shallow in r²SCAN, and may ionise in a larger cell. Its form leaves a lasting rearrangement of the film. Its form is of a sort that in HSE06 is almost never as stable as charge +1, except in Ga-rich films with no In.", "r²SCAN": 0.5, "LAK": 0.61, "HSE06": 0.46}, {"member": "cell 2, site 98, O 86 (InZn2)", "note": "Its form is shallow in r²SCAN, and may ionise in a larger cell. Its form leaves a lasting rearrangement of the film. Its form is of a sort that in HSE06 is almost never as stable as charge +1, except in Ga-rich films with no In.", "r²SCAN": 0.93, "LAK": 1.08, "HSE06": 0.92}, {"member": "cell 3, site 113, O 108 (GaZn2)", "note": "Its form is shallow in r²SCAN, and may ionise in a larger cell. Its form is of a sort that in HSE06 is almost never as stable as charge +1, except in Ga-rich films with no In.", "r²SCAN": 1.12, "LAK": 1.23, "HSE06": 1.13}, {"member": "cell 3, site 128, O 118 (InZn2)", "note": "Its form is shallow in r²SCAN, and may ionise in a larger cell. Its form is of a sort that in HSE06 is almost never as stable as charge +1, except in Ga-rich films with no In.", "r²SCAN": 1.19, "LAK": 1.28, "HSE06": 1.2}, {"member": "cell 3, site 145, O 154 (Zn3)", "note": "Its form lies over another that a wider search found at its site. Its form is of a sort that in HSE06 is almost never as stable as charge +1, except in Ga-rich films with no In.", "r²SCAN": 1.43, "LAK": 1.55, "HSE06": 1.46}, {"member": "cell 3, site 145, from a search of the whole cell, O 154 (Zn3)", "note": "Its form is shallow in r²SCAN, and may ionise in a larger cell. Its form is of a sort that in HSE06 is almost never as stable as charge +1, except in Ga-rich films with no In.", "r²SCAN": 1.59, "LAK": 1.72, "HSE06": 1.64}, {"member": "cell 3, site 83, O 101 (InZn2)", "note": "Its form is shallow in r²SCAN, and may ionise in a larger cell. Its form is of a sort that in HSE06 is almost never as stable as charge +1, except in Ga-rich films with no In. Its form relaxes to another structure in HSE06.", "r²SCAN": 0.45, "LAK": 0.5, "HSE06": 0.31}, {"member": "cell 4, site 118, O 127 (Zn2)", "note": "Its form is of a sort that in HSE06 is almost never as stable as charge +1, except in Ga-rich films with no In.", "r²SCAN": 0.59, "LAK": 0.7, "HSE06": 0.58}, {"member": "cell 4, site 125, O 94 (Zn2)", "note": "Its form is shallow in r²SCAN, and may ionise in a larger cell. Its form is of a sort that in HSE06 is almost never as stable as charge +1, except in Ga-rich films with no In.", "r²SCAN": 0.93, "LAK": 1.02, "HSE06": 0.91}, {"member": "cell 4, site 130, O 84 (InGaZn)", "note": "Its form leaves a lasting rearrangement of the film. Its form lies over another that a wider search found at its site. Its form is of a sort that in HSE06 is almost never as stable as charge +1, except in Ga-rich films with no In.", "r²SCAN": 2.29, "LAK": 2.43, "HSE06": 2.37}, {"member": "cell 4, site 130, from a search of the whole cell, O 127 (Zn3)", "note": "Its form leaves a lasting rearrangement of the film. Its form is of a sort that in HSE06 is almost never as stable as charge +1, except in Ga-rich films with no In.", "r²SCAN": 1.13, "LAK": 1.23, "HSE06": 1.13}, {"member": "cell 4, site 133, O 127 (InZn)", "note": "Its form leaves a lasting rearrangement of the film. Its form is of a sort that in HSE06 is almost never as stable as charge +1, except in Ga-rich films with no In.", "r²SCAN": 0.51, "LAK": 0.58, "HSE06": 0.52}, {"member": "cell 5, site 107, O 117 (InZn)", "note": "Its form leaves a lasting rearrangement of the film. Its form is of a sort that in HSE06 is almost never as stable as charge +1, except in Ga-rich films with no In.", "r²SCAN": 1.22, "LAK": 1.33, "HSE06": 1.25}, {"member": "cell 5, site 79, O 109 (Zn3)", "note": "Its form lies over another that a wider search found at its site. Its form is of a sort that in HSE06 is almost never as stable as charge +1, except in Ga-rich films with no In.", "r²SCAN": 0.85, "LAK": 0.95, "HSE06": 0.86}, {"member": "cell 5, site 97, O 122 (Zn3)", "note": "Its form leaves a lasting rearrangement of the film. Its form is of a sort that in HSE06 is almost never as stable as charge +1, except in Ga-rich films with no In.", "r²SCAN": 0.87, "LAK": 0.94, "HSE06": 0.87}, {"member": "cell 6, site 102, O 130 (Zn3)", "note": "Its form leaves a lasting rearrangement of the film. Its form is of a sort that in HSE06 is almost never as stable as charge +1, except in Ga-rich films with no In.", "r²SCAN": 0.99, "LAK": 1.07, "HSE06": 0.96}, {"member": "cell 6, site 108, O 101 (GaZn2)", "note": "Its form is shallow in r²SCAN, and may ionise in a larger cell. Its form is of a sort that in HSE06 is almost never as stable as charge +1, except in Ga-rich films with no In.", "r²SCAN": 1.69, "LAK": 1.8, "HSE06": 1.69}, {"member": "cell 6, site 118, O 145 (GaZn2)", "note": "Its form is shallow in r²SCAN, and may ionise in a larger cell. Its form leaves a lasting rearrangement of the film. Its form is of a sort that in HSE06 is almost never as stable as charge +1, except in Ga-rich films with no In. Its form relaxes to another structure in HSE06.", "r²SCAN": 0.44, "LAK": 0.52, "HSE06": 0.39}, {"member": "cell 6, site 94, O 154 (GaZn2)", "note": "Its form is shallow in r²SCAN, and may ionise in a larger cell. Its form leaves a lasting rearrangement of the film. Its form is of a sort that in HSE06 is almost never as stable as charge +1, except in Ga-rich films with no In.", "r²SCAN": 2.02, "LAK": 2.14, "HSE06": 2.05}], "agreement": {"margin": 0.05, "all methods": {"on_each_member's_sign": {"agree": 26, "disagree": 0}, "on_each_pair's_order": {"agree": 301, "disagree": 0, "too_close_to_tell": 24}}, "LAK against r²SCAN": {"on_each_member's_sign": {"agree": 26, "disagree": 0}, "on_each_pair's_order": {"agree": 307, "disagree": 0, "too_close_to_tell": 18}, "mean_difference": 0.104, "mean_absolute_difference_as_percent_of_the_mean_size": 9.8, "mean_absolute_difference_in_changes_between_members_as_percent_of_their_mean_size": 4.3}, "HSE06 against r²SCAN": {"on_each_member's_sign": {"agree": 26, "disagree": 0}, "on_each_pair's_order": {"agree": 304, "disagree": 0, "too_close_to_tell": 21}, "mean_difference": -0.00423, "mean_absolute_difference_as_percent_of_the_mean_size": 2.7, "mean_absolute_difference_in_changes_between_members_as_percent_of_their_mean_size": 7.1}}}, {"quantity": "the Zn 2p shift of the nearest metal to an H on metal at charge −1, with the hole, in eV", "methods_and_checks": ["Plane-wave PAW DFT in VASP 6.6.1, with the potentials In_d, Ga_d_GW, Zn, O and H, at 450 eV, in a periodic amorphous cell of about 72 metal atoms, made self-consistent at the one k-point (¼, ¼, ¼). Each run begins with a rough one in PBEsol, which in a charged cell gives a BRMIX warning, as it starts from neutral atoms. Every run is a single point at a structure that r²SCAN relaxed in our DFT code, in a cell that a learned potential had quenched. A defect's structure is a minimum from a search about one site. It needn't be the lowest there, nor its charge the stable one. The cell has one defect for about 100 O, and a uniform background cancels any charge. Its O are matched to the perfect film's by the least movement, which also names any vacant site, and a distance from the defect is from the nearest of that site and its H. r²SCAN and LAK are meta-GGAs, and HSE06 is a screened hybrid. A shift is a core electron's binding energy, as XPS sees it, less its element's mean in the perfect cell. An initial-state shift has no hole, and is that of the depth of r²SCAN's 1s level, for the metals too. A shift with the hole comes from the cost in total energy of taking an electron from one atom's O 1s, In 3d, Ga 2p or Zn 2p shell and out of the cell, while the valence electrons relax, without spin, and the atoms and the other core electrons are held. That cost less the 1s level's depth is set against its mean over eight O, or two atoms of that metal, drawn at random from the perfect cell, and the difference is added to the initial-state shift. A defect's cell is aligned with the perfect one on the levels of the half of the atoms that lie furthest from the defect. The atoms described are any hydroxyl's O, the nearest metal to any H on metal and, where electrons are trapped, the nearby metal or pair of metals whose spheres gain most s electrons in r²SCAN. Beside an H, those must also match the metals that hold the electrons in our DFT code. If that leaves no O or no metal, the most changed one is added, which is that within 4 Å whose 1s level the defect moves most, up or down. In, Ga and Zn count as bonded to O within 2.65, 2.35 and 2.5 Å, and to H within 2.45, 2.2 and 2.25, and H to O within 1.3. An initial-state shift can have the wrong sign beside a defect: in our first 450 or so defects, r²SCAN's hole added 0.4 to 1.0 eV at a hydroxyl, and took 0.3 to 1.0 eV from a metal with trapped electrons, 0.2 ± 0.1 from a hydride's metal and 0.1 ± 0.2 from an O beside a vacancy. Beside a charged defect that was alone, with no free carriers, the shifts would be roughly 0.2 eV higher for each positive charge and lower for each negative one, which can be 100% of them, and that isn't added. The few drawn atoms leave the zero of the shifts with a hole unsure by about 0.04 eV, or 8% of a shift of 0.5 eV. In five defects' cells, a cutoff of 600 eV or four k-points moved r²SCAN's shifts by at most 0.01 eV, or 2% of their mean size. Between gases, such shifts were within about 5% of those of PySCF with all electrons, though each metal had only two or three gases. No larger cell was tried, and no second code has repeated a film. Against hydroxyls' measured O 1s shifts in eight crystalline hydroxides and oxyhydroxides, r²SCAN's were 14% (0.16 eV) off on average, mostly too small, which passes our bar of 25%. LAK's and HSE06's were 12% off. In amorphous InGaZnO₄, ZnGa₂O₄ and ZnAl₂O₄, seven separations of O 1s from a metal's line, less the same in that metal's own oxide, were 92% (0.23 eV) off in r²SCAN, which misses that bar, though the sources themselves scatter by 0.1 to 0.3 eV. The shifts of metal–metal bonds in GaSe and InSe had the right sign and were 33% too small, but are too few for a test. No shift at a vacancy or a hydride was checked."], "members": [{"member": "cell 1, site 103, Zn 56 (3 O and 1 H)", "note": "Its form is of a sort that usually isn't the lowest at this charge.", "r²SCAN": 0.14, "LAK": 0.09, "HSE06": 0.13}, {"member": "cell 1, site 131, Zn 50 (3 O and 1 H)", "note": "Its form is of a sort that usually isn't the lowest at this charge.", "r²SCAN": 0.21, "LAK": 0.16, "HSE06": 0.2}, {"member": "cell 2, site 110, Zn 68 (3 O and 1 H)", "note": "Its form leaves a lasting rearrangement of the film. Its form is of a sort that usually isn't the lowest at this charge.", "r²SCAN": 0.26, "LAK": 0.25, "HSE06": 0.26}, {"member": "cell 2, site 98, Zn 63 (3 O and 1 H)", "note": "Its form is of a sort that usually isn't the lowest at this charge.", "r²SCAN": 0.48, "LAK": 0.47, "HSE06": 0.49}, {"member": "cell 3, site 128, Zn 62 (3 O and 1 H)", "note": "Its form is of a sort that usually isn't the lowest at this charge.", "r²SCAN": 0.1, "LAK": 0.02, "HSE06": 0.07}, {"member": "cell 3, site 145, Zn 42 (3 O and 1 H)", "note": "Its form is of a sort that usually isn't the lowest at this charge.", "r²SCAN": 0.03, "LAK": -0.02, "HSE06": 0.01}, {"member": "cell 3, site 83, Zn 53 (3 O and 1 H)", "note": "Its form is of a sort that usually isn't the lowest at this charge.", "r²SCAN": 0.05, "LAK": 0.02, "HSE06": 0.02}, {"member": "cell 4, site 125, Zn 69 (3 O and 1 H)", "note": "Its form is of a sort that usually isn't the lowest at this charge.", "r²SCAN": 0.32, "LAK": 0.32, "HSE06": 0.31}, {"member": "cell 4, site 130, Zn 37 (3 O and 1 H)", "note": "Its form leaves a lasting rearrangement of the film. Its form is of a sort that usually isn't the lowest at this charge.", "r²SCAN": 0.38, "LAK": 0.34, "HSE06": 0.36}, {"member": "cell 4, site 133, Zn 56 (3 O and 1 H)", "note": "Its form is of a sort that usually isn't the lowest at this charge.", "r²SCAN": 0.24, "LAK": 0.23, "HSE06": 0.2}, {"member": "cell 5, site 79, Zn 31 (3 O and 1 H)", "note": "Its form is of a sort that usually isn't the lowest at this charge.", "r²SCAN": -0.06, "LAK": -0.1, "HSE06": -0.09}, {"member": "cell 5, site 97, Zn 54 (4 O and 1 H)", "note": "Its form is of a sort that usually isn't the lowest at this charge.", "r²SCAN": 0.2, "LAK": 0.18, "HSE06": 0.19}, {"member": "cell 5, site 98, Zn 51 (3 O and 1 H)", "note": "Its form is of a sort that usually isn't the lowest at this charge.", "r²SCAN": 0.2, "LAK": 0.14, "HSE06": 0.2}, {"member": "cell 6, site 102, Zn 24 (4 O and 1 H)", "note": "Its form is of a sort that usually isn't the lowest at this charge.", "r²SCAN": 0.1, "LAK": 0.13, "HSE06": 0.07}, {"member": "cell 6, site 108, Zn 70 (4 O and 1 H)", "note": "Its form leaves a lasting rearrangement of the film. Its form is of a sort that usually isn't the lowest at this charge.", "r²SCAN": -0.24, "LAK": -0.25, "HSE06": -0.27}, {"member": "cell 6, site 118, Zn 46 (3 O and 1 H)", "note": "Its form is of a sort that usually isn't the lowest at this charge.", "r²SCAN": -0.08, "LAK": -0.11, "HSE06": -0.08}, {"member": "cell 6, site 94, Zn 50 (3 O and 1 H)", "note": "Its form leaves a lasting rearrangement of the film. Its form is of a sort that usually isn't the lowest at this charge.", "r²SCAN": -0.17, "LAK": -0.19, "HSE06": -0.2}], "agreement": {"margin": 0.05, "all methods": {"on_each_member's_sign": {"agree": 14, "disagree": 0, "too_close_to_tell": 3}, "on_each_pair's_order": {"agree": 114, "disagree": 0, "too_close_to_tell": 22}}, "LAK against r²SCAN": {"on_each_member's_sign": {"agree": 14, "disagree": 0, "too_close_to_tell": 3}, "on_each_pair's_order": {"agree": 115, "disagree": 0, "too_close_to_tell": 21}, "mean_difference": -0.0282, "mean_absolute_difference_as_percent_of_the_mean_size": 16.6, "mean_absolute_difference_in_changes_between_members_as_percent_of_their_mean_size": 13.4}, "HSE06 against r²SCAN": {"on_each_member's_sign": {"agree": 15, "disagree": 0, "too_close_to_tell": 2}, "on_each_pair's_order": {"agree": 119, "disagree": 0, "too_close_to_tell": 17}, "mean_difference": -0.0171, "mean_absolute_difference_as_percent_of_the_mean_size": 9.5, "mean_absolute_difference_in_changes_between_members_as_percent_of_their_mean_size": 7.4}}}, {"quantity": "the Zn 2p shift of the most changed metal within 4 Å at charge +1, with the hole, in eV", "methods_and_checks": ["Plane-wave PAW DFT in VASP 6.6.1, with the potentials In_d, Ga_d_GW, Zn, O and H, at 450 eV, in a periodic amorphous cell of about 72 metal atoms, made self-consistent at the one k-point (¼, ¼, ¼). Each run begins with a rough one in PBEsol, which in a charged cell gives a BRMIX warning, as it starts from neutral atoms. Every run is a single point at a structure that r²SCAN relaxed in our DFT code, in a cell that a learned potential had quenched. A defect's structure is a minimum from a search about one site. It needn't be the lowest there, nor its charge the stable one. The cell has one defect for about 100 O, and a uniform background cancels any charge. Its O are matched to the perfect film's by the least movement, which also names any vacant site, and a distance from the defect is from the nearest of that site and its H. r²SCAN and LAK are meta-GGAs, and HSE06 is a screened hybrid. A shift is a core electron's binding energy, as XPS sees it, less its element's mean in the perfect cell. An initial-state shift has no hole, and is that of the depth of r²SCAN's 1s level, for the metals too. A shift with the hole comes from the cost in total energy of taking an electron from one atom's O 1s, In 3d, Ga 2p or Zn 2p shell and out of the cell, while the valence electrons relax, without spin, and the atoms and the other core electrons are held. That cost less the 1s level's depth is set against its mean over eight O, or two atoms of that metal, drawn at random from the perfect cell, and the difference is added to the initial-state shift. A defect's cell is aligned with the perfect one on the levels of the half of the atoms that lie furthest from the defect. The atoms described are any hydroxyl's O, the nearest metal to any H on metal and, where electrons are trapped, the nearby metal or pair of metals whose spheres gain most s electrons in r²SCAN. Beside an H, those must also match the metals that hold the electrons in our DFT code. If that leaves no O or no metal, the most changed one is added, which is that within 4 Å whose 1s level the defect moves most, up or down. In, Ga and Zn count as bonded to O within 2.65, 2.35 and 2.5 Å, and to H within 2.45, 2.2 and 2.25, and H to O within 1.3. An initial-state shift can have the wrong sign beside a defect: in our first 450 or so defects, r²SCAN's hole added 0.4 to 1.0 eV at a hydroxyl, and took 0.3 to 1.0 eV from a metal with trapped electrons, 0.2 ± 0.1 from a hydride's metal and 0.1 ± 0.2 from an O beside a vacancy. Beside a charged defect that was alone, with no free carriers, the shifts would be roughly 0.2 eV higher for each positive charge and lower for each negative one, which can be 100% of them, and that isn't added. The few drawn atoms leave the zero of the shifts with a hole unsure by about 0.04 eV, or 8% of a shift of 0.5 eV. In five defects' cells, a cutoff of 600 eV or four k-points moved r²SCAN's shifts by at most 0.01 eV, or 2% of their mean size. Between gases, such shifts were within about 5% of those of PySCF with all electrons, though each metal had only two or three gases. No larger cell was tried, and no second code has repeated a film. Against hydroxyls' measured O 1s shifts in eight crystalline hydroxides and oxyhydroxides, r²SCAN's were 14% (0.16 eV) off on average, mostly too small, which passes our bar of 25%. LAK's and HSE06's were 12% off. In amorphous InGaZnO₄, ZnGa₂O₄ and ZnAl₂O₄, seven separations of O 1s from a metal's line, less the same in that metal's own oxide, were 92% (0.23 eV) off in r²SCAN, which misses that bar, though the sources themselves scatter by 0.1 to 0.3 eV. The shifts of metal–metal bonds in GaSe and InSe had the right sign and were 33% too small, but are too few for a test. No shift at a vacancy or a hydride was checked."], "members": [{"member": "cell 1, site 131, Zn 70 (4 O)", "r²SCAN": 0.37, "LAK": 0.37, "HSE06": 0.4}, {"member": "cell 1, site 83, Zn 71 (5 O)", "note": "Its form leaves a lasting rearrangement of the film.", "r²SCAN": 0.06, "LAK": 0.06, "HSE06": 0.06}, {"member": "cell 2, site 110, Zn 58 (4 O)", "note": "Its form leaves a lasting rearrangement of the film.", "r²SCAN": -0.17, "LAK": -0.18, "HSE06": -0.2}, {"member": "cell 2, site 146, Zn 26 (4 O)", "r²SCAN": -0.53, "LAK": -0.57, "HSE06": -0.56}, {"member": "cell 3, site 128, Zn 62 (3 O)", "note": "Its form leaves a lasting rearrangement of the film.", "r²SCAN": 0.84, "LAK": 0.83, "HSE06": 0.86}, {"member": "cell 3, site 145, Zn 42 (4 O)", "r²SCAN": 0.35, "LAK": 0.35, "HSE06": 0.39}, {"member": "cell 4, site 118, Zn 62 (4 O)", "r²SCAN": 0.17, "LAK": 0.17, "HSE06": 0.16}, {"member": "cell 4, site 133, Zn 33 (6 O)", "r²SCAN": -0.34, "LAK": -0.29, "HSE06": -0.4}, {"member": "cell 5, site 107, Zn 63 (4 O)", "r²SCAN": 0.1, "LAK": 0.08, "HSE06": 0.13}, {"member": "cell 5, site 79, Zn 59 (4 O)", "r²SCAN": -0.02, "LAK": -0.02, "HSE06": -0.02}, {"member": "cell 5, site 97, Zn 48 (4 O)", "r²SCAN": 0.55, "LAK": 0.54, "HSE06": 0.57}, {"member": "cell 6, site 102, Zn 39 (4 O)", "note": "Its form leaves a lasting rearrangement of the film.", "r²SCAN": 0.59, "LAK": 0.64, "HSE06": 0.62}, {"member": "cell 6, site 108, Zn 28 (4 O)", "note": "Its form leaves a lasting rearrangement of the film.", "r²SCAN": 0.15, "LAK": 0.13, "HSE06": 0.21}, {"member": "cell 6, site 118, Zn 53 (3 O)", "note": "Its form leaves a lasting rearrangement of the film. Its form lies over another that a wider search found at its site.", "r²SCAN": 0.37, "LAK": 0.37, "HSE06": 0.38}], "agreement": {"margin": 0.05, "all methods": {"on_each_member's_sign": {"agree": 13, "disagree": 0, "too_close_to_tell": 1}, "on_each_pair's_order": {"agree": 83, "disagree": 0, "too_close_to_tell": 8}}, "LAK against r²SCAN": {"on_each_member's_sign": {"agree": 13, "disagree": 0, "too_close_to_tell": 1}, "on_each_pair's_order": {"agree": 84, "disagree": 0, "too_close_to_tell": 7}, "mean_difference": -0.000714, "mean_absolute_difference_as_percent_of_the_mean_size": 4.6, "mean_absolute_difference_in_changes_between_members_as_percent_of_their_mean_size": 5.7}, "HSE06 against r²SCAN": {"on_each_member's_sign": {"agree": 13, "disagree": 0, "too_close_to_tell": 1}, "on_each_pair's_order": {"agree": 83, "disagree": 0, "too_close_to_tell": 8}, "mean_difference": 0.00786, "mean_absolute_difference_as_percent_of_the_mean_size": 8.0, "mean_absolute_difference_in_changes_between_members_as_percent_of_their_mean_size": 8.5}}}, {"quantity": "the Ga 2p shift of the nearest metal to an H on metal at charge −1, with the hole, in eV", "methods_and_checks": ["Plane-wave PAW DFT in VASP 6.6.1, with the potentials In_d, Ga_d_GW, Zn, O and H, at 450 eV, in a periodic amorphous cell of about 72 metal atoms, made self-consistent at the one k-point (¼, ¼, ¼). Each run begins with a rough one in PBEsol, which in a charged cell gives a BRMIX warning, as it starts from neutral atoms. Every run is a single point at a structure that r²SCAN relaxed in our DFT code, in a cell that a learned potential had quenched. A defect's structure is a minimum from a search about one site. It needn't be the lowest there, nor its charge the stable one. The cell has one defect for about 100 O, and a uniform background cancels any charge. Its O are matched to the perfect film's by the least movement, which also names any vacant site, and a distance from the defect is from the nearest of that site and its H. r²SCAN and LAK are meta-GGAs, and HSE06 is a screened hybrid. A shift is a core electron's binding energy, as XPS sees it, less its element's mean in the perfect cell. An initial-state shift has no hole, and is that of the depth of r²SCAN's 1s level, for the metals too. A shift with the hole comes from the cost in total energy of taking an electron from one atom's O 1s, In 3d, Ga 2p or Zn 2p shell and out of the cell, while the valence electrons relax, without spin, and the atoms and the other core electrons are held. That cost less the 1s level's depth is set against its mean over eight O, or two atoms of that metal, drawn at random from the perfect cell, and the difference is added to the initial-state shift. A defect's cell is aligned with the perfect one on the levels of the half of the atoms that lie furthest from the defect. The atoms described are any hydroxyl's O, the nearest metal to any H on metal and, where electrons are trapped, the nearby metal or pair of metals whose spheres gain most s electrons in r²SCAN. Beside an H, those must also match the metals that hold the electrons in our DFT code. If that leaves no O or no metal, the most changed one is added, which is that within 4 Å whose 1s level the defect moves most, up or down. In, Ga and Zn count as bonded to O within 2.65, 2.35 and 2.5 Å, and to H within 2.45, 2.2 and 2.25, and H to O within 1.3. An initial-state shift can have the wrong sign beside a defect: in our first 450 or so defects, r²SCAN's hole added 0.4 to 1.0 eV at a hydroxyl, and took 0.3 to 1.0 eV from a metal with trapped electrons, 0.2 ± 0.1 from a hydride's metal and 0.1 ± 0.2 from an O beside a vacancy. Beside a charged defect that was alone, with no free carriers, the shifts would be roughly 0.2 eV higher for each positive charge and lower for each negative one, which can be 100% of them, and that isn't added. The few drawn atoms leave the zero of the shifts with a hole unsure by about 0.04 eV, or 8% of a shift of 0.5 eV. In five defects' cells, a cutoff of 600 eV or four k-points moved r²SCAN's shifts by at most 0.01 eV, or 2% of their mean size. Between gases, such shifts were within about 5% of those of PySCF with all electrons, though each metal had only two or three gases. No larger cell was tried, and no second code has repeated a film. Against hydroxyls' measured O 1s shifts in eight crystalline hydroxides and oxyhydroxides, r²SCAN's were 14% (0.16 eV) off on average, mostly too small, which passes our bar of 25%. LAK's and HSE06's were 12% off. In amorphous InGaZnO₄, ZnGa₂O₄ and ZnAl₂O₄, seven separations of O 1s from a metal's line, less the same in that metal's own oxide, were 92% (0.23 eV) off in r²SCAN, which misses that bar, though the sources themselves scatter by 0.1 to 0.3 eV. The shifts of metal–metal bonds in GaSe and InSe had the right sign and were 33% too small, but are too few for a test. No shift at a vacancy or a hydride was checked."], "members": [{"member": "cell 1, site 80, Ga 15 (3 O and 1 H)", "note": "Its form leaves a lasting rearrangement of the film. Its form is of a sort that usually isn't the lowest at this charge.", "r²SCAN": 0.33, "LAK": 0.34, "HSE06": 0.35}, {"member": "cell 1, site 83, Ga 23 (3 O and 1 H)", "note": "Its form is of a sort that usually isn't the lowest at this charge.", "r²SCAN": -0.35, "LAK": -0.36, "HSE06": -0.4}, {"member": "cell 2, site 146, Ga 20 (3 O and 1 H)", "note": "Its form leaves a lasting rearrangement of the film. Its form is of a sort that usually isn't the lowest at this charge.", "r²SCAN": -0.39, "LAK": -0.4, "HSE06": -0.43}, {"member": "cell 3, site 113, Ga 13 (3 O and 1 H)", "note": "Its form is of a sort that usually isn't the lowest at this charge.", "r²SCAN": -0.07, "LAK": -0.08, "HSE06": -0.1}], "agreement": {"margin": 0.05, "all methods": {"on_each_member's_sign": {"agree": 4, "disagree": 0}, "on_each_pair's_order": {"agree": 5, "disagree": 0, "too_close_to_tell": 1}}, "LAK against r²SCAN": {"on_each_member's_sign": {"agree": 4, "disagree": 0}, "on_each_pair's_order": {"agree": 5, "disagree": 0, "too_close_to_tell": 1}, "mean_difference": -0.005, "mean_absolute_difference_as_percent_of_the_mean_size": 3.5, "mean_absolute_difference_in_changes_between_members_as_percent_of_their_mean_size": 2.5}, "HSE06 against r²SCAN": {"on_each_member's_sign": {"agree": 4, "disagree": 0}, "on_each_pair's_order": {"agree": 5, "disagree": 0, "too_close_to_tell": 1}, "mean_difference": -0.025, "mean_absolute_difference_as_percent_of_the_mean_size": 12.3, "mean_absolute_difference_in_changes_between_members_as_percent_of_their_mean_size": 9.0}}}, {"quantity": "the Ga 2p shift of a metal with a share of the trapped electrons at charge −1 (with two electrons trapped on metals), with the hole, in eV", "methods_and_checks": ["Plane-wave PAW DFT in VASP 6.6.1, with the potentials In_d, Ga_d_GW, Zn, O and H, at 450 eV, in a periodic amorphous cell of about 72 metal atoms, made self-consistent at the one k-point (¼, ¼, ¼). Each run begins with a rough one in PBEsol, which in a charged cell gives a BRMIX warning, as it starts from neutral atoms. Every run is a single point at a structure that r²SCAN relaxed in our DFT code, in a cell that a learned potential had quenched. A defect's structure is a minimum from a search about one site. It needn't be the lowest there, nor its charge the stable one. The cell has one defect for about 100 O, and a uniform background cancels any charge. Its O are matched to the perfect film's by the least movement, which also names any vacant site, and a distance from the defect is from the nearest of that site and its H. r²SCAN and LAK are meta-GGAs, and HSE06 is a screened hybrid. A shift is a core electron's binding energy, as XPS sees it, less its element's mean in the perfect cell. An initial-state shift has no hole, and is that of the depth of r²SCAN's 1s level, for the metals too. A shift with the hole comes from the cost in total energy of taking an electron from one atom's O 1s, In 3d, Ga 2p or Zn 2p shell and out of the cell, while the valence electrons relax, without spin, and the atoms and the other core electrons are held. That cost less the 1s level's depth is set against its mean over eight O, or two atoms of that metal, drawn at random from the perfect cell, and the difference is added to the initial-state shift. A defect's cell is aligned with the perfect one on the levels of the half of the atoms that lie furthest from the defect. The atoms described are any hydroxyl's O, the nearest metal to any H on metal and, where electrons are trapped, the nearby metal or pair of metals whose spheres gain most s electrons in r²SCAN. Beside an H, those must also match the metals that hold the electrons in our DFT code. If that leaves no O or no metal, the most changed one is added, which is that within 4 Å whose 1s level the defect moves most, up or down. In, Ga and Zn count as bonded to O within 2.65, 2.35 and 2.5 Å, and to H within 2.45, 2.2 and 2.25, and H to O within 1.3. An initial-state shift can have the wrong sign beside a defect: in our first 450 or so defects, r²SCAN's hole added 0.4 to 1.0 eV at a hydroxyl, and took 0.3 to 1.0 eV from a metal with trapped electrons, 0.2 ± 0.1 from a hydride's metal and 0.1 ± 0.2 from an O beside a vacancy. Beside a charged defect that was alone, with no free carriers, the shifts would be roughly 0.2 eV higher for each positive charge and lower for each negative one, which can be 100% of them, and that isn't added. The few drawn atoms leave the zero of the shifts with a hole unsure by about 0.04 eV, or 8% of a shift of 0.5 eV. In five defects' cells, a cutoff of 600 eV or four k-points moved r²SCAN's shifts by at most 0.01 eV, or 2% of their mean size. Between gases, such shifts were within about 5% of those of PySCF with all electrons, though each metal had only two or three gases. No larger cell was tried, and no second code has repeated a film. Against hydroxyls' measured O 1s shifts in eight crystalline hydroxides and oxyhydroxides, r²SCAN's were 14% (0.16 eV) off on average, mostly too small, which passes our bar of 25%. LAK's and HSE06's were 12% off. In amorphous InGaZnO₄, ZnGa₂O₄ and ZnAl₂O₄, seven separations of O 1s from a metal's line, less the same in that metal's own oxide, were 92% (0.23 eV) off in r²SCAN, which misses that bar, though the sources themselves scatter by 0.1 to 0.3 eV. The shifts of metal–metal bonds in GaSe and InSe had the right sign and were 33% too small, but are too few for a test. No shift at a vacancy or a hydride was checked."], "members": [{"member": "cell 1, site 80, Ga 15 (3 O)", "note": "Its form is shallow in r²SCAN, and may ionise in a larger cell. Its form is of a sort that in HSE06 is almost never as stable as charge +1, except in Ga-rich films with no In.", "r²SCAN": -0.56, "LAK": -0.61, "HSE06": -0.61}, {"member": "cell 2, site 146, Ga 20 (3 O)", "note": "Its form is shallow in r²SCAN, and may ionise in a larger cell. Its form leaves a lasting rearrangement of the film. Its form is of a sort that in HSE06 is almost never as stable as charge +1, except in Ga-rich films with no In.", "r²SCAN": -1.2, "LAK": -1.29, "HSE06": -1.37}, {"member": "cell 4, site 125, Ga 12 (3 O)", "note": "Its form is shallow in r²SCAN, and may ionise in a larger cell. Its form is of a sort that in HSE06 is almost never as stable as charge +1, except in Ga-rich films with no In.", "r²SCAN": -0.55, "LAK": -0.58, "HSE06": -0.62}, {"member": "cell 5, site 79, Ga 14 (3 O)", "note": "Its form lies over another that a wider search found at its site. Its form is of a sort that in HSE06 is almost never as stable as charge +1, except in Ga-rich films with no In.", "r²SCAN": 0.0, "LAK": -0.05, "HSE06": 0.02}, {"member": "cell 6, site 118, Ga 14 (3 O)", "note": "Its form is shallow in r²SCAN, and may ionise in a larger cell. Its form leaves a lasting rearrangement of the film. Its form is of a sort that in HSE06 is almost never as stable as charge +1, except in Ga-rich films with no In. Its form relaxes to another structure in HSE06.", "r²SCAN": -0.75, "LAK": -0.77, "HSE06": -0.83}], "agreement": {"margin": 0.05, "all methods": {"on_each_member's_sign": {"agree": 4, "disagree": 0, "too_close_to_tell": 1}, "on_each_pair's_order": {"agree": 9, "disagree": 0, "too_close_to_tell": 1}}, "LAK against r²SCAN": {"on_each_member's_sign": {"agree": 4, "disagree": 0, "too_close_to_tell": 1}, "on_each_pair's_order": {"agree": 9, "disagree": 0, "too_close_to_tell": 1}, "mean_difference": -0.048, "mean_absolute_difference_as_percent_of_the_mean_size": 7.8, "mean_absolute_difference_in_changes_between_members_as_percent_of_their_mean_size": 6.2}, "HSE06 against r²SCAN": {"on_each_member's_sign": {"agree": 4, "disagree": 0, "too_close_to_tell": 1}, "on_each_pair's_order": {"agree": 9, "disagree": 0, "too_close_to_tell": 1}, "mean_difference": -0.07, "mean_absolute_difference_as_percent_of_the_mean_size": 12.7, "mean_absolute_difference_in_changes_between_members_as_percent_of_their_mean_size": 15.8}}}, {"quantity": "the Ga 2p shift of the most changed metal within 4 Å at charge +1, with the hole, in eV", "methods_and_checks": ["Plane-wave PAW DFT in VASP 6.6.1, with the potentials In_d, Ga_d_GW, Zn, O and H, at 450 eV, in a periodic amorphous cell of about 72 metal atoms, made self-consistent at the one k-point (¼, ¼, ¼). Each run begins with a rough one in PBEsol, which in a charged cell gives a BRMIX warning, as it starts from neutral atoms. Every run is a single point at a structure that r²SCAN relaxed in our DFT code, in a cell that a learned potential had quenched. A defect's structure is a minimum from a search about one site. It needn't be the lowest there, nor its charge the stable one. The cell has one defect for about 100 O, and a uniform background cancels any charge. Its O are matched to the perfect film's by the least movement, which also names any vacant site, and a distance from the defect is from the nearest of that site and its H. r²SCAN and LAK are meta-GGAs, and HSE06 is a screened hybrid. A shift is a core electron's binding energy, as XPS sees it, less its element's mean in the perfect cell. An initial-state shift has no hole, and is that of the depth of r²SCAN's 1s level, for the metals too. A shift with the hole comes from the cost in total energy of taking an electron from one atom's O 1s, In 3d, Ga 2p or Zn 2p shell and out of the cell, while the valence electrons relax, without spin, and the atoms and the other core electrons are held. That cost less the 1s level's depth is set against its mean over eight O, or two atoms of that metal, drawn at random from the perfect cell, and the difference is added to the initial-state shift. A defect's cell is aligned with the perfect one on the levels of the half of the atoms that lie furthest from the defect. The atoms described are any hydroxyl's O, the nearest metal to any H on metal and, where electrons are trapped, the nearby metal or pair of metals whose spheres gain most s electrons in r²SCAN. Beside an H, those must also match the metals that hold the electrons in our DFT code. If that leaves no O or no metal, the most changed one is added, which is that within 4 Å whose 1s level the defect moves most, up or down. In, Ga and Zn count as bonded to O within 2.65, 2.35 and 2.5 Å, and to H within 2.45, 2.2 and 2.25, and H to O within 1.3. An initial-state shift can have the wrong sign beside a defect: in our first 450 or so defects, r²SCAN's hole added 0.4 to 1.0 eV at a hydroxyl, and took 0.3 to 1.0 eV from a metal with trapped electrons, 0.2 ± 0.1 from a hydride's metal and 0.1 ± 0.2 from an O beside a vacancy. Beside a charged defect that was alone, with no free carriers, the shifts would be roughly 0.2 eV higher for each positive charge and lower for each negative one, which can be 100% of them, and that isn't added. The few drawn atoms leave the zero of the shifts with a hole unsure by about 0.04 eV, or 8% of a shift of 0.5 eV. In five defects' cells, a cutoff of 600 eV or four k-points moved r²SCAN's shifts by at most 0.01 eV, or 2% of their mean size. Between gases, such shifts were within about 5% of those of PySCF with all electrons, though each metal had only two or three gases. No larger cell was tried, and no second code has repeated a film. Against hydroxyls' measured O 1s shifts in eight crystalline hydroxides and oxyhydroxides, r²SCAN's were 14% (0.16 eV) off on average, mostly too small, which passes our bar of 25%. LAK's and HSE06's were 12% off. In amorphous InGaZnO₄, ZnGa₂O₄ and ZnAl₂O₄, seven separations of O 1s from a metal's line, less the same in that metal's own oxide, were 92% (0.23 eV) off in r²SCAN, which misses that bar, though the sources themselves scatter by 0.1 to 0.3 eV. The shifts of metal–metal bonds in GaSe and InSe had the right sign and were 33% too small, but are too few for a test. No shift at a vacancy or a hydride was checked."], "members": [{"member": "cell 1, site 80, Ga 22 (5 O)", "r²SCAN": 0.2, "LAK": 0.24, "HSE06": 0.23}, {"member": "cell 4, site 125, Ga 14 (4 O)", "r²SCAN": 0.11, "LAK": 0.1, "HSE06": 0.12}, {"member": "cell 4, site 130, Ga 23 (4 O)", "r²SCAN": 0.59, "LAK": 0.61, "HSE06": 0.61}, {"member": "cell 6, site 94, Ga 17 (5 O)", "note": "Its form leaves a lasting rearrangement of the film.", "r²SCAN": 0.49, "LAK": 0.56, "HSE06": 0.53}], "agreement": {"margin": 0.05, "all methods": {"on_each_member's_sign": {"agree": 4, "disagree": 0}, "on_each_pair's_order": {"agree": 5, "disagree": 0, "too_close_to_tell": 1}}, "LAK against r²SCAN": {"on_each_member's_sign": {"agree": 4, "disagree": 0}, "on_each_pair's_order": {"agree": 5, "disagree": 0, "too_close_to_tell": 1}, "mean_difference": 0.03, "mean_absolute_difference_as_percent_of_the_mean_size": 10.1, "mean_absolute_difference_in_changes_between_members_as_percent_of_their_mean_size": 15.0}, "HSE06 against r²SCAN": {"on_each_member's_sign": {"agree": 4, "disagree": 0}, "on_each_pair's_order": {"agree": 6, "disagree": 0}, "mean_difference": 0.025, "mean_absolute_difference_as_percent_of_the_mean_size": 7.2, "mean_absolute_difference_in_changes_between_members_as_percent_of_their_mean_size": 5.8}}}, {"quantity": "the Zn 2p shift of a metal with a share of the trapped electrons at charge −1 (with two electrons trapped on metals), with the hole, in eV", "methods_and_checks": ["Plane-wave PAW DFT in VASP 6.6.1, with the potentials In_d, Ga_d_GW, Zn, O and H, at 450 eV, in a periodic amorphous cell of about 72 metal atoms, made self-consistent at the one k-point (¼, ¼, ¼). Each run begins with a rough one in PBEsol, which in a charged cell gives a BRMIX warning, as it starts from neutral atoms. Every run is a single point at a structure that r²SCAN relaxed in our DFT code, in a cell that a learned potential had quenched. A defect's structure is a minimum from a search about one site. It needn't be the lowest there, nor its charge the stable one. The cell has one defect for about 100 O, and a uniform background cancels any charge. Its O are matched to the perfect film's by the least movement, which also names any vacant site, and a distance from the defect is from the nearest of that site and its H. r²SCAN and LAK are meta-GGAs, and HSE06 is a screened hybrid. A shift is a core electron's binding energy, as XPS sees it, less its element's mean in the perfect cell. An initial-state shift has no hole, and is that of the depth of r²SCAN's 1s level, for the metals too. A shift with the hole comes from the cost in total energy of taking an electron from one atom's O 1s, In 3d, Ga 2p or Zn 2p shell and out of the cell, while the valence electrons relax, without spin, and the atoms and the other core electrons are held. That cost less the 1s level's depth is set against its mean over eight O, or two atoms of that metal, drawn at random from the perfect cell, and the difference is added to the initial-state shift. A defect's cell is aligned with the perfect one on the levels of the half of the atoms that lie furthest from the defect. The atoms described are any hydroxyl's O, the nearest metal to any H on metal and, where electrons are trapped, the nearby metal or pair of metals whose spheres gain most s electrons in r²SCAN. Beside an H, those must also match the metals that hold the electrons in our DFT code. If that leaves no O or no metal, the most changed one is added, which is that within 4 Å whose 1s level the defect moves most, up or down. In, Ga and Zn count as bonded to O within 2.65, 2.35 and 2.5 Å, and to H within 2.45, 2.2 and 2.25, and H to O within 1.3. An initial-state shift can have the wrong sign beside a defect: in our first 450 or so defects, r²SCAN's hole added 0.4 to 1.0 eV at a hydroxyl, and took 0.3 to 1.0 eV from a metal with trapped electrons, 0.2 ± 0.1 from a hydride's metal and 0.1 ± 0.2 from an O beside a vacancy. Beside a charged defect that was alone, with no free carriers, the shifts would be roughly 0.2 eV higher for each positive charge and lower for each negative one, which can be 100% of them, and that isn't added. The few drawn atoms leave the zero of the shifts with a hole unsure by about 0.04 eV, or 8% of a shift of 0.5 eV. In five defects' cells, a cutoff of 600 eV or four k-points moved r²SCAN's shifts by at most 0.01 eV, or 2% of their mean size. Between gases, such shifts were within about 5% of those of PySCF with all electrons, though each metal had only two or three gases. No larger cell was tried, and no second code has repeated a film. Against hydroxyls' measured O 1s shifts in eight crystalline hydroxides and oxyhydroxides, r²SCAN's were 14% (0.16 eV) off on average, mostly too small, which passes our bar of 25%. LAK's and HSE06's were 12% off. In amorphous InGaZnO₄, ZnGa₂O₄ and ZnAl₂O₄, seven separations of O 1s from a metal's line, less the same in that metal's own oxide, were 92% (0.23 eV) off in r²SCAN, which misses that bar, though the sources themselves scatter by 0.1 to 0.3 eV. The shifts of metal–metal bonds in GaSe and InSe had the right sign and were 33% too small, but are too few for a test. No shift at a vacancy or a hydride was checked."], "members": [{"member": "cell 1, site 80, Zn 30 (3 O)", "note": "Its form is shallow in r²SCAN, and may ionise in a larger cell. Its form is of a sort that in HSE06 is almost never as stable as charge +1, except in Ga-rich films with no In.", "r²SCAN": -0.08, "LAK": -0.17, "HSE06": -0.18}, {"member": "cell 1, site 83, Zn 54 (3 O)", "note": "Its form is shallow in r²SCAN, and may ionise in a larger cell. Its form leaves a lasting rearrangement of the film. Its form is of a sort that in HSE06 is almost never as stable as charge +1, except in Ga-rich films with no In.", "r²SCAN": -0.18, "LAK": -0.29, "HSE06": -0.24}, {"member": "cell 2, site 110, from a search of the whole cell, Zn 26 (3 O)", "note": "Its form is shallow in r²SCAN, and may ionise in a larger cell. Its form leaves a lasting rearrangement of the film. Its form is of a sort that in HSE06 is almost never as stable as charge +1, except in Ga-rich films with no In.", "r²SCAN": -0.21, "LAK": -0.29, "HSE06": -0.34}, {"member": "cell 2, site 110, from a search of the whole cell, Zn 36 (3 O)", "note": "Its form is shallow in r²SCAN, and may ionise in a larger cell. Its form leaves a lasting rearrangement of the film. Its form is of a sort that in HSE06 is almost never as stable as charge +1, except in Ga-rich films with no In.", "r²SCAN": -0.1, "LAK": -0.15, "HSE06": -0.21}, {"member": "cell 2, site 98, Zn 26 (3 O)", "note": "Its form is shallow in r²SCAN, and may ionise in a larger cell. Its form leaves a lasting rearrangement of the film. Its form is of a sort that in HSE06 is almost never as stable as charge +1, except in Ga-rich films with no In.", "r²SCAN": -0.21, "LAK": -0.3, "HSE06": -0.37}, {"member": "cell 2, site 98, Zn 36 (3 O)", "note": "Its form is shallow in r²SCAN, and may ionise in a larger cell. Its form leaves a lasting rearrangement of the film. Its form is of a sort that in HSE06 is almost never as stable as charge +1, except in Ga-rich films with no In.", "r²SCAN": -0.15, "LAK": -0.22, "HSE06": -0.3}, {"member": "cell 3, site 113, Zn 61 (3 O)", "note": "Its form is shallow in r²SCAN, and may ionise in a larger cell. Its form is of a sort that in HSE06 is almost never as stable as charge +1, except in Ga-rich films with no In.", "r²SCAN": 0.27, "LAK": 0.24, "HSE06": 0.25}, {"member": "cell 3, site 128, Zn 62 (3 O)", "note": "Its form is shallow in r²SCAN, and may ionise in a larger cell. Its form is of a sort that in HSE06 is almost never as stable as charge +1, except in Ga-rich films with no In.", "r²SCAN": -0.01, "LAK": -0.06, "HSE06": -0.09}, {"member": "cell 3, site 145, Zn 49 (3 O)", "note": "Its form lies over another that a wider search found at its site. Its form is of a sort that in HSE06 is almost never as stable as charge +1, except in Ga-rich films with no In.", "r²SCAN": -0.06, "LAK": -0.13, "HSE06": -0.13}, {"member": "cell 3, site 145, Zn 63 (3 O)", "note": "Its form lies over another that a wider search found at its site. Its form is of a sort that in HSE06 is almost never as stable as charge +1, except in Ga-rich films with no In.", "r²SCAN": 0.06, "LAK": 0.03, "HSE06": -0.01}, {"member": "cell 4, site 125, Zn 65 (3 O)", "note": "Its form is shallow in r²SCAN, and may ionise in a larger cell. Its form is of a sort that in HSE06 is almost never as stable as charge +1, except in Ga-rich films with no In.", "r²SCAN": -0.61, "LAK": -0.72, "HSE06": -0.74}, {"member": "cell 5, site 97, Zn 48 (3 O)", "note": "Its form leaves a lasting rearrangement of the film. Its form is of a sort that in HSE06 is almost never as stable as charge +1, except in Ga-rich films with no In.", "r²SCAN": 0.36, "LAK": 0.3, "HSE06": 0.32}, {"member": "cell 6, site 102, Zn 32 (3 O)", "note": "Its form leaves a lasting rearrangement of the film. Its form is of a sort that in HSE06 is almost never as stable as charge +1, except in Ga-rich films with no In.", "r²SCAN": 0.1, "LAK": 0.09, "HSE06": 0.05}, {"member": "cell 6, site 102, Zn 69 (3 O)", "note": "Its form leaves a lasting rearrangement of the film. Its form is of a sort that in HSE06 is almost never as stable as charge +1, except in Ga-rich films with no In.", "r²SCAN": 0.28, "LAK": 0.28, "HSE06": 0.24}, {"member": "cell 6, site 94, Zn 58 (4 O)", "note": "Its form is shallow in r²SCAN, and may ionise in a larger cell. Its form leaves a lasting rearrangement of the film. Its form is of a sort that in HSE06 is almost never as stable as charge +1, except in Ga-rich films with no In.", "r²SCAN": 0.14, "LAK": 0.11, "HSE06": 0.02}], "agreement": {"margin": 0.05, "all methods": {"on_each_member's_sign": {"agree": 11, "disagree": 0, "too_close_to_tell": 4}, "on_each_pair's_order": {"agree": 88, "disagree": 1, "too_close_to_tell": 16}}, "LAK against r²SCAN": {"on_each_member's_sign": {"agree": 13, "disagree": 0, "too_close_to_tell": 2}, "on_each_pair's_order": {"agree": 91, "disagree": 0, "too_close_to_tell": 14}, "mean_difference": -0.0587, "mean_absolute_difference_as_percent_of_the_mean_size": 31.2, "mean_absolute_difference_in_changes_between_members_as_percent_of_their_mean_size": 14.6}, "HSE06 against r²SCAN": {"on_each_member's_sign": {"agree": 11, "disagree": 0, "too_close_to_tell": 4}, "on_each_pair's_order": {"agree": 90, "disagree": 0, "too_close_to_tell": 15}, "mean_difference": -0.0887, "mean_absolute_difference_as_percent_of_the_mean_size": 47.2, "mean_absolute_difference_in_changes_between_members_as_percent_of_their_mean_size": 18.6}}}, {"quantity": "the In 3d shift of the nearest metal to an H on metal at charge −1, with the hole, in eV", "methods_and_checks": ["Plane-wave PAW DFT in VASP 6.6.1, with the potentials In_d, Ga_d_GW, Zn, O and H, at 450 eV, in a periodic amorphous cell of about 72 metal atoms, made self-consistent at the one k-point (¼, ¼, ¼). Each run begins with a rough one in PBEsol, which in a charged cell gives a BRMIX warning, as it starts from neutral atoms. Every run is a single point at a structure that r²SCAN relaxed in our DFT code, in a cell that a learned potential had quenched. A defect's structure is a minimum from a search about one site. It needn't be the lowest there, nor its charge the stable one. The cell has one defect for about 100 O, and a uniform background cancels any charge. Its O are matched to the perfect film's by the least movement, which also names any vacant site, and a distance from the defect is from the nearest of that site and its H. r²SCAN and LAK are meta-GGAs, and HSE06 is a screened hybrid. A shift is a core electron's binding energy, as XPS sees it, less its element's mean in the perfect cell. An initial-state shift has no hole, and is that of the depth of r²SCAN's 1s level, for the metals too. A shift with the hole comes from the cost in total energy of taking an electron from one atom's O 1s, In 3d, Ga 2p or Zn 2p shell and out of the cell, while the valence electrons relax, without spin, and the atoms and the other core electrons are held. That cost less the 1s level's depth is set against its mean over eight O, or two atoms of that metal, drawn at random from the perfect cell, and the difference is added to the initial-state shift. A defect's cell is aligned with the perfect one on the levels of the half of the atoms that lie furthest from the defect. The atoms described are any hydroxyl's O, the nearest metal to any H on metal and, where electrons are trapped, the nearby metal or pair of metals whose spheres gain most s electrons in r²SCAN. Beside an H, those must also match the metals that hold the electrons in our DFT code. If that leaves no O or no metal, the most changed one is added, which is that within 4 Å whose 1s level the defect moves most, up or down. In, Ga and Zn count as bonded to O within 2.65, 2.35 and 2.5 Å, and to H within 2.45, 2.2 and 2.25, and H to O within 1.3. An initial-state shift can have the wrong sign beside a defect: in our first 450 or so defects, r²SCAN's hole added 0.4 to 1.0 eV at a hydroxyl, and took 0.3 to 1.0 eV from a metal with trapped electrons, 0.2 ± 0.1 from a hydride's metal and 0.1 ± 0.2 from an O beside a vacancy. Beside a charged defect that was alone, with no free carriers, the shifts would be roughly 0.2 eV higher for each positive charge and lower for each negative one, which can be 100% of them, and that isn't added. The few drawn atoms leave the zero of the shifts with a hole unsure by about 0.04 eV, or 8% of a shift of 0.5 eV. In five defects' cells, a cutoff of 600 eV or four k-points moved r²SCAN's shifts by at most 0.01 eV, or 2% of their mean size. Between gases, such shifts were within about 5% of those of PySCF with all electrons, though each metal had only two or three gases. No larger cell was tried, and no second code has repeated a film. Against hydroxyls' measured O 1s shifts in eight crystalline hydroxides and oxyhydroxides, r²SCAN's were 14% (0.16 eV) off on average, mostly too small, which passes our bar of 25%. LAK's and HSE06's were 12% off. In amorphous InGaZnO₄, ZnGa₂O₄ and ZnAl₂O₄, seven separations of O 1s from a metal's line, less the same in that metal's own oxide, were 92% (0.23 eV) off in r²SCAN, which misses that bar, though the sources themselves scatter by 0.1 to 0.3 eV. The shifts of metal–metal bonds in GaSe and InSe had the right sign and were 33% too small, but are too few for a test. No shift at a vacancy or a hydride was checked."], "members": [{"member": "cell 2, site 119, In 0 (4 O and 1 H)", "note": "Its form leaves a lasting rearrangement of the film. Its form is of a sort that usually isn't the lowest at this charge.", "r²SCAN": 0.23, "LAK": 0.26, "HSE06": 0.23}, {"member": "cell 4, site 118, In 7 (5 O and 1 H)", "note": "Its form is of a sort that usually isn't the lowest at this charge.", "r²SCAN": -0.24, "LAK": -0.24, "HSE06": -0.28}, {"member": "cell 5, site 107, In 3 (5 O and 1 H)", "note": "Its form is of a sort that usually isn't the lowest at this charge.", "r²SCAN": -0.26, "LAK": -0.28, "HSE06": -0.28}], "agreement": {"margin": 0.05, "all methods": {"on_each_member's_sign": {"agree": 3, "disagree": 0}, "on_each_pair's_order": {"agree": 2, "disagree": 0, "too_close_to_tell": 1}}, "LAK against r²SCAN": {"on_each_member's_sign": {"agree": 3, "disagree": 0}, "on_each_pair's_order": {"agree": 2, "disagree": 0, "too_close_to_tell": 1}, "mean_difference": 0.00333, "mean_absolute_difference_as_percent_of_the_mean_size": 6.8, "mean_absolute_difference_in_changes_between_members_as_percent_of_their_mean_size": 10.2}, "HSE06 against r²SCAN": {"on_each_member's_sign": {"agree": 3, "disagree": 0}, "on_each_pair's_order": {"agree": 2, "disagree": 0, "too_close_to_tell": 1}, "mean_difference": -0.02, "mean_absolute_difference_as_percent_of_the_mean_size": 8.2, "mean_absolute_difference_in_changes_between_members_as_percent_of_their_mean_size": 8.2}}}]}